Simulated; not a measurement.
{"series": "Quadrupole couplings: added H atoms in amorphous In–Ga–Zn oxide (In:Ga:Zn = 2:1:3)", "what_changes": "the site", "about": "These values are gathered from the members' own records, and the series may have further members that aren't given here. A pair of members is compared in the methods that have both. The methods disagree on it if two put it in opposite orders, each by more than any stated margin, and it's otherwise too close to tell if one is within that margin. Signs are counted likewise. A percentage is null where the mean size is within the margin. Agreement between methods doesn't show that they're right.", "quantities": [{"quantity": "the size of ²H's C_Q at an H on metal at charge −1, in MHz", "methods_and_checks": ["Plane-wave PAW DFT in VASP 6.6.1, with the potentials In_d, Ga_d_GW, Zn, O and H, at 450 eV, in a periodic amorphous cell of about 72 metal atoms, made self-consistent at the one k-point (¼, ¼, ¼). Each run begins with a rough one in PBEsol, which in a charged cell gives a BRMIX warning, as it starts from neutral atoms. Every run is a single point at a structure that r²SCAN relaxed in our DFT code, in a cell that a learned potential had quenched. A defect's structure is a minimum from a search about one site. It needn't be the lowest there, nor its charge the stable one. The cell has one defect for about 100 O, and a uniform background cancels any charge. Its O are matched to the perfect film's by the least movement, which also names any vacant site, and a distance from the defect is from the nearest of that site and its H. r²SCAN and LAK are meta-GGAs, and HSE06 is a screened hybrid. A quadrupole coupling, as NMR sees it, is C_Q = eQV_zz/h, where V_zz is the largest principal value in size of the electric field gradient at the nucleus, with the atoms at rest and no spin. η is that tensor's asymmetry, from 0 to 1, and near 1 the sign of C_Q means little. Q is 2.85783 for ²H, −25.58 for ¹⁷O, 772 for ¹¹⁵In, 107 for ⁷¹Ga and 122 for ⁶⁷Zn, in mb (Pyykkö, Mol. Phys. 116, 1328, 2018), the last good to 8%. The cores are frozen, so their polarisation is left out. The atoms described are any H, any hydroxyl's O, the nearest metal to any H on metal and, where electrons are trapped, the nearby metal or pair of metals whose spheres gain most s electrons in r²SCAN. Beside an H, those must also match the metals that hold the electrons in our DFT code. If that leaves no O or no metal, the most changed one is added, which is that within 4 Å whose 1s level the defect moves most, up or down. In, Ga and Zn count as bonded to O within 2.65, 2.35 and 2.5 Å, and to H within 2.45, 2.2 and 2.25, and H to O within 1.3. Against PySCF's r²SCAN with all electrons in 11 small molecules, the gradients at In, Ga and Zn were on average 10 to 12% too small with the usual potentials, and 2 to 4% with semicore ones, which free the next s and p shells. With either they were about 4% too small at O, and 3% too large at H. In four cells of amorphous InGaZnO₄, semicore potentials raised In's by 10%, Ga's by 9% and Zn's by 4%. No value here is corrected for that. In five defects' cells with the usual potentials, a cutoff of 600 eV or four k-points moved an element's in r²SCAN by under 1% on average. No larger cell was tried, and no second code has repeated a film. Against seven measured couplings of Zn, Ga and O in crystalline oxides and hydroxides, r²SCAN's median miss was 20%, which misses our bar of 15%, LAK's 20% and HSE06's 18%. r²SCAN's were 20 to 26% too small at three Ga, 43% at the one Zn, and up to 17% too large at three O. With semicore potentials, which we tried afterwards, its median miss was 18%. We found none at In or H, or in a film."], "members": [{"note": "Its form leaves a lasting rearrangement of the film. Its form is of a sort that usually isn't the lowest at this charge.", "r²SCAN": 0.059, "LAK": 0.061, "HSE06": 0.06}, {"note": "Its form is of a sort that usually isn't the lowest at this charge.", "r²SCAN": 0.049, "LAK": 0.051, "HSE06": 0.051}, {"note": "Its form is of a sort that usually isn't the lowest at this charge.", "r²SCAN": 0.076, "LAK": 0.079, "HSE06": 0.078}, {"note": "Its form is of a sort that usually isn't the lowest at this charge.", "r²SCAN": 0.057, "LAK": 0.059, "HSE06": 0.057}, {"note": "Its form is of a sort that usually isn't the lowest at this charge.", "r²SCAN": 0.091, "LAK": 0.095, "HSE06": 0.093}, {"note": "Its form is of a sort that usually isn't the lowest at this charge.", "r²SCAN": 0.062, "LAK": 0.064, "HSE06": 0.064}, {"note": "Its form is of a sort that usually isn't the lowest at this charge. Its form relaxes to another structure in HSE06.", "r²SCAN": 0.084, "LAK": 0.086, "HSE06": 0.087}, {"note": "Its form lies over another that a wider search found at its site. Its form is of a sort that usually isn't the lowest at this charge.", "r²SCAN": 0.043, "LAK": 0.045, "HSE06": 0.045}, {"note": "Its form leaves a lasting rearrangement of the film. Its form is of a sort that usually isn't the lowest at this charge.", "r²SCAN": 0.06, "LAK": 0.062, "HSE06": 0.063}, {"note": "Its form leaves a lasting rearrangement of the film. Its form is of a sort that usually isn't the lowest at this charge.", "r²SCAN": 0.063, "LAK": 0.066, "HSE06": 0.065}, {"note": "Its form leaves a lasting rearrangement of the film. Its form is of a sort that usually isn't the lowest at this charge.", "r²SCAN": 0.076, "LAK": 0.078, "HSE06": 0.079}, {"note": "Its form is of a sort that usually isn't the lowest at this charge.", "r²SCAN": 0.089, "LAK": 0.091, "HSE06": 0.091}, {"note": "Its form leaves a lasting rearrangement of the film. Its form is of a sort that usually isn't the lowest at this charge.", "r²SCAN": 0.07, "LAK": 0.073, "HSE06": 0.072}, {"note": "Its form leaves a lasting rearrangement of the film. Its form is of a sort that usually isn't the lowest at this charge.", "r²SCAN": 0.087, "LAK": 0.089, "HSE06": 0.088}, {"note": "Its form leaves a lasting rearrangement of the film. Its form is of a sort that usually isn't the lowest at this charge.", "r²SCAN": 0.058, "LAK": 0.06, "HSE06": 0.062}, {"note": "Its form is of a sort that usually isn't the lowest at this charge.", "r²SCAN": 0.042, "LAK": 0.043, "HSE06": 0.043}, {"note": "Its form leaves a lasting rearrangement of the film. Its form is of a sort that usually isn't the lowest at this charge.", "r²SCAN": 0.055, "LAK": 0.057, "HSE06": 0.057}, {"note": "Its form leaves a lasting rearrangement of the film. Its form is of a sort that usually isn't the lowest at this charge.", "r²SCAN": 0.045, "LAK": 0.046, "HSE06": 0.047}, {"note": "Its form leaves a lasting rearrangement of the film. Its form is of a sort that usually isn't the lowest at this charge.", "r²SCAN": 0.026, "LAK": 0.027, "HSE06": 0.027}, {"note": "Its form leaves a lasting rearrangement of the film. Its form is of a sort that usually isn't the lowest at this charge.", "r²SCAN": 0.047, "LAK": 0.049, "HSE06": 0.05}, {"note": "Its form leaves a lasting rearrangement of the film. Its form is of a sort that usually isn't the lowest at this charge.", "r²SCAN": 0.057, "LAK": 0.058, "HSE06": 0.058}, {"note": "Its form is of a sort that usually isn't the lowest at this charge.", "r²SCAN": 0.05, "LAK": 0.051, "HSE06": 0.052}, {"note": "Its form is of a sort that usually isn't the lowest at this charge.", "r²SCAN": 0.07, "LAK": 0.072, "HSE06": 0.074}, {"note": "Its form is of a sort that usually isn't the lowest at this charge.", "r²SCAN": 0.05, "LAK": 0.053, "HSE06": 0.051}, {"note": "Its form is of a sort that usually isn't the lowest at this charge.", "r²SCAN": 0.034, "LAK": 0.036, "HSE06": 0.035}, {"note": "Its form is of a sort that usually isn't the lowest at this charge.", "r²SCAN": 0.062, "LAK": 0.064, "HSE06": 0.064}, {"note": "Its form is of a sort that usually isn't the lowest at this charge.", "r²SCAN": 0.074, "LAK": 0.077, "HSE06": 0.076}, {"note": "Its form leaves a lasting rearrangement of the film. Its form is of a sort that usually isn't the lowest at this charge.", "r²SCAN": 0.094, "LAK": 0.097, "HSE06": 0.095}], "agreement": {"margin": 0.002, "all methods": {"on_each_member's_sign": {"agree": 28, "disagree": 0}, "on_each_pair's_order": {"agree": 342, "disagree": 0, "too_close_to_tell": 36}}, "LAK against r²SCAN": {"on_each_member's_sign": {"agree": 28, "disagree": 0}, "on_each_pair's_order": {"agree": 348, "disagree": 0, "too_close_to_tell": 30}, "mean_difference": 0.00211, "mean_absolute_difference_as_percent_of_the_mean_size": 3.4, "mean_absolute_difference_in_changes_between_members_as_percent_of_their_mean_size": 3.8}, "HSE06 against r²SCAN": {"on_each_member's_sign": {"agree": 28, "disagree": 0}, "on_each_pair's_order": {"agree": 342, "disagree": 0, "too_close_to_tell": 36}, "mean_difference": 0.00193, "mean_absolute_difference_as_percent_of_the_mean_size": 3.1, "mean_absolute_difference_in_changes_between_members_as_percent_of_their_mean_size": 5.0}}}, {"quantity": "the size of ²H's C_Q at a hydroxyl's H at charge −1 (with two electrons trapped on metals), in MHz", "methods_and_checks": ["Plane-wave PAW DFT in VASP 6.6.1, with the potentials In_d, Ga_d_GW, Zn, O and H, at 450 eV, in a periodic amorphous cell of about 72 metal atoms, made self-consistent at the one k-point (¼, ¼, ¼). Each run begins with a rough one in PBEsol, which in a charged cell gives a BRMIX warning, as it starts from neutral atoms. Every run is a single point at a structure that r²SCAN relaxed in our DFT code, in a cell that a learned potential had quenched. A defect's structure is a minimum from a search about one site. It needn't be the lowest there, nor its charge the stable one. The cell has one defect for about 100 O, and a uniform background cancels any charge. Its O are matched to the perfect film's by the least movement, which also names any vacant site, and a distance from the defect is from the nearest of that site and its H. r²SCAN and LAK are meta-GGAs, and HSE06 is a screened hybrid. A quadrupole coupling, as NMR sees it, is C_Q = eQV_zz/h, where V_zz is the largest principal value in size of the electric field gradient at the nucleus, with the atoms at rest and no spin. η is that tensor's asymmetry, from 0 to 1, and near 1 the sign of C_Q means little. Q is 2.85783 for ²H, −25.58 for ¹⁷O, 772 for ¹¹⁵In, 107 for ⁷¹Ga and 122 for ⁶⁷Zn, in mb (Pyykkö, Mol. Phys. 116, 1328, 2018), the last good to 8%. The cores are frozen, so their polarisation is left out. The atoms described are any H, any hydroxyl's O, the nearest metal to any H on metal and, where electrons are trapped, the nearby metal or pair of metals whose spheres gain most s electrons in r²SCAN. Beside an H, those must also match the metals that hold the electrons in our DFT code. If that leaves no O or no metal, the most changed one is added, which is that within 4 Å whose 1s level the defect moves most, up or down. In, Ga and Zn count as bonded to O within 2.65, 2.35 and 2.5 Å, and to H within 2.45, 2.2 and 2.25, and H to O within 1.3. Against PySCF's r²SCAN with all electrons in 11 small molecules, the gradients at In, Ga and Zn were on average 10 to 12% too small with the usual potentials, and 2 to 4% with semicore ones, which free the next s and p shells. With either they were about 4% too small at O, and 3% too large at H. In four cells of amorphous InGaZnO₄, semicore potentials raised In's by 10%, Ga's by 9% and Zn's by 4%. No value here is corrected for that. In five defects' cells with the usual potentials, a cutoff of 600 eV or four k-points moved an element's in r²SCAN by under 1% on average. No larger cell was tried, and no second code has repeated a film. Against seven measured couplings of Zn, Ga and O in crystalline oxides and hydroxides, r²SCAN's median miss was 20%, which misses our bar of 15%, LAK's 20% and HSE06's 18%. r²SCAN's were 20 to 26% too small at three Ga, 43% at the one Zn, and up to 17% too large at three O. With semicore potentials, which we tried afterwards, its median miss was 18%. We found none at In or H, or in a film."], "members": [{"note": "Its form leaves a lasting rearrangement of the film. Its form is of a sort that in HSE06 is almost never as stable as charge +1, except in Ga-rich films with no In.", "r²SCAN": 0.162, "LAK": 0.157, "HSE06": 0.162}, {"note": "Its form is shallow in r²SCAN, and may ionise in a larger cell. Its form leaves a lasting rearrangement of the film. Its form is of a sort that in HSE06 is almost never as stable as charge +1, except in Ga-rich films with no In.", "r²SCAN": 0.09, "LAK": 0.082, "HSE06": 0.089}, {"note": "Its form is shallow in r²SCAN, and may ionise in a larger cell. Its form lies over another that a wider search found at its site. Its form is of a sort that in HSE06 is almost never as stable as charge +1, except in Ga-rich films with no In.", "r²SCAN": 0.283, "HSE06": 0.284}, {"note": "Its form is shallow in r²SCAN, and may ionise in a larger cell. Its form leaves a lasting rearrangement of the film. Its form lies over another that a wider search found at its site. Its form is of a sort that in HSE06 is almost never as stable as charge +1, except in Ga-rich films with no In.", "r²SCAN": 0.167, "LAK": 0.163, "HSE06": 0.167}, {"note": "Its form is shallow in r²SCAN, and may ionise in a larger cell. Its form leaves a lasting rearrangement of the film. Its form is of a sort that in HSE06 is almost never as stable as charge +1, except in Ga-rich films with no In.", "r²SCAN": 0.254, "LAK": 0.254, "HSE06": 0.256}, {"note": "Its form is shallow in r²SCAN, and may ionise in a larger cell. Its form leaves a lasting rearrangement of the film. Its form is of a sort that in HSE06 is almost never as stable as charge +1, except in Ga-rich films with no In.", "r²SCAN": 0.283, "LAK": 0.283, "HSE06": 0.285}, {"note": "Its form leaves a lasting rearrangement of the film. Its form lies over another that a wider search found at its site. Its form is of a sort that in HSE06 is almost never as stable as charge +1, except in Ga-rich films with no In.", "r²SCAN": 0.104, "LAK": 0.097, "HSE06": 0.103}, {"note": "Its form leaves a lasting rearrangement of the film. Its form is of a sort that in HSE06 is almost never as stable as charge +1, except in Ga-rich films with no In.", "r²SCAN": 0.27, "LAK": 0.269, "HSE06": 0.272}, {"note": "Its form leaves a lasting rearrangement of the film. Its form is of a sort that in HSE06 is almost never as stable as charge +1, except in Ga-rich films with no In.", "r²SCAN": 0.301, "LAK": 0.302, "HSE06": 0.304}, {"note": "Its form is shallow in r²SCAN, and may ionise in a larger cell. Its form is of a sort that in HSE06 is almost never as stable as charge +1, except in Ga-rich films with no In.", "r²SCAN": 0.159, "LAK": 0.154, "HSE06": 0.158}, {"note": "Its form is shallow in r²SCAN, and may ionise in a larger cell. Its form is of a sort that in HSE06 is almost never as stable as charge +1, except in Ga-rich films with no In.", "r²SCAN": 0.277, "LAK": 0.277, "HSE06": 0.279}, {"note": "Its form is shallow in r²SCAN, and may ionise in a larger cell. Its form is of a sort that in HSE06 is almost never as stable as charge +1, except in Ga-rich films with no In.", "r²SCAN": 0.286, "LAK": 0.286, "HSE06": 0.288}, {"note": "Its form is shallow in r²SCAN, and may ionise in a larger cell. Its form is of a sort that in HSE06 is almost never as stable as charge +1, except in Ga-rich films with no In.", "r²SCAN": 0.227, "LAK": 0.226, "HSE06": 0.228}, {"note": "Its form leaves a lasting rearrangement of the film. Its form lies over another that a wider search found at its site. Its form is of a sort that in HSE06 is almost never as stable as charge +1, except in Ga-rich films with no In.", "r²SCAN": 0.204, "LAK": 0.202, "HSE06": 0.205}, {"note": "Its form leaves a lasting rearrangement of the film. Its form is of a sort that in HSE06 is almost never as stable as charge +1, except in Ga-rich films with no In.", "r²SCAN": 0.256, "LAK": 0.254, "HSE06": 0.258}, {"note": "Its form is shallow in r²SCAN, and may ionise in a larger cell. Its form is of a sort that in HSE06 is almost never as stable as charge +1, except in Ga-rich films with no In. Its form relaxes to another structure in HSE06.", "r²SCAN": 0.168, "LAK": 0.164, "HSE06": 0.168}, {"note": "Its form is shallow in r²SCAN, and may ionise in a larger cell. Its form is of a sort that in HSE06 is almost never as stable as charge +1, except in Ga-rich films with no In.", "r²SCAN": 0.18, "LAK": 0.177, "HSE06": 0.181}, {"note": "Its form is of a sort that in HSE06 is almost never as stable as charge +1, except in Ga-rich films with no In.", "r²SCAN": 0.21, "LAK": 0.208, "HSE06": 0.211}, {"note": "Its form is shallow in r²SCAN, and may ionise in a larger cell. Its form leaves a lasting rearrangement of the film. Its form is of a sort that in HSE06 is almost never as stable as charge +1, except in Ga-rich films with no In.", "r²SCAN": 0.302, "LAK": 0.303, "HSE06": 0.303}, {"note": "Its form leaves a lasting rearrangement of the film. Its form is of a sort that in HSE06 is almost never as stable as charge +1, except in Ga-rich films with no In.", "r²SCAN": 0.225, "LAK": 0.223, "HSE06": 0.226}, {"note": "Its form is shallow in r²SCAN, and may ionise in a larger cell. Its form leaves a lasting rearrangement of the film. Its form is of a sort that in HSE06 is almost never as stable as charge +1, except in Ga-rich films with no In.", "r²SCAN": 0.174, "LAK": 0.171, "HSE06": 0.174}, {"note": "Its form is of a sort that in HSE06 is almost never as stable as charge +1, except in Ga-rich films with no In.", "r²SCAN": 0.214, "LAK": 0.212, "HSE06": 0.216}, {"note": "Its form leaves a lasting rearrangement of the film. Its form is of a sort that in HSE06 is almost never as stable as charge +1, except in Ga-rich films with no In.", "r²SCAN": 0.215, "LAK": 0.213, "HSE06": 0.216}, {"note": "Its form is shallow in r²SCAN, and may ionise in a larger cell. Its form is of a sort that in HSE06 is almost never as stable as charge +1, except in Ga-rich films with no In.", "r²SCAN": 0.305, "LAK": 0.305, "HSE06": 0.307}, {"note": "Its form is shallow in r²SCAN, and may ionise in a larger cell. Its form leaves a lasting rearrangement of the film. Its form is of a sort that in HSE06 is almost never as stable as charge +1, except in Ga-rich films with no In.", "r²SCAN": 0.179, "LAK": 0.176, "HSE06": 0.18}, {"note": "Its form leaves a lasting rearrangement of the film. Its form lies over another that a wider search found at its site. Its form is of a sort that in HSE06 is almost never as stable as charge +1, except in Ga-rich films with no In. Its form relaxes to another structure in HSE06.", "r²SCAN": 0.186, "LAK": 0.183, "HSE06": 0.187}, {"note": "Its form leaves a lasting rearrangement of the film. Its form lies over another that a wider search found at its site. Its form is of a sort that in HSE06 is almost never as stable as charge +1, except in Ga-rich films with no In.", "r²SCAN": 0.26, "LAK": 0.26, "HSE06": 0.262}, {"note": "Its form is shallow in r²SCAN, and may ionise in a larger cell. Its form is of a sort that in HSE06 is almost never as stable as charge +1, except in Ga-rich films with no In.", "r²SCAN": 0.17, "LAK": 0.166, "HSE06": 0.17}, {"note": "Its form leaves a lasting rearrangement of the film. Its form is of a sort that in HSE06 is almost never as stable as charge +1, except in Ga-rich films with no In.", "r²SCAN": 0.156, "LAK": 0.152, "HSE06": 0.156}]}, {"quantity": "the size of ²H's C_Q at a hydroxyl's H at charge +1, in MHz", "methods_and_checks": ["Plane-wave PAW DFT in VASP 6.6.1, with the potentials In_d, Ga_d_GW, Zn, O and H, at 450 eV, in a periodic amorphous cell of about 72 metal atoms, made self-consistent at the one k-point (¼, ¼, ¼). Each run begins with a rough one in PBEsol, which in a charged cell gives a BRMIX warning, as it starts from neutral atoms. Every run is a single point at a structure that r²SCAN relaxed in our DFT code, in a cell that a learned potential had quenched. A defect's structure is a minimum from a search about one site. It needn't be the lowest there, nor its charge the stable one. The cell has one defect for about 100 O, and a uniform background cancels any charge. Its O are matched to the perfect film's by the least movement, which also names any vacant site, and a distance from the defect is from the nearest of that site and its H. r²SCAN and LAK are meta-GGAs, and HSE06 is a screened hybrid. A quadrupole coupling, as NMR sees it, is C_Q = eQV_zz/h, where V_zz is the largest principal value in size of the electric field gradient at the nucleus, with the atoms at rest and no spin. η is that tensor's asymmetry, from 0 to 1, and near 1 the sign of C_Q means little. Q is 2.85783 for ²H, −25.58 for ¹⁷O, 772 for ¹¹⁵In, 107 for ⁷¹Ga and 122 for ⁶⁷Zn, in mb (Pyykkö, Mol. Phys. 116, 1328, 2018), the last good to 8%. The cores are frozen, so their polarisation is left out. The atoms described are any H, any hydroxyl's O, the nearest metal to any H on metal and, where electrons are trapped, the nearby metal or pair of metals whose spheres gain most s electrons in r²SCAN. Beside an H, those must also match the metals that hold the electrons in our DFT code. If that leaves no O or no metal, the most changed one is added, which is that within 4 Å whose 1s level the defect moves most, up or down. In, Ga and Zn count as bonded to O within 2.65, 2.35 and 2.5 Å, and to H within 2.45, 2.2 and 2.25, and H to O within 1.3. Against PySCF's r²SCAN with all electrons in 11 small molecules, the gradients at In, Ga and Zn were on average 10 to 12% too small with the usual potentials, and 2 to 4% with semicore ones, which free the next s and p shells. With either they were about 4% too small at O, and 3% too large at H. In four cells of amorphous InGaZnO₄, semicore potentials raised In's by 10%, Ga's by 9% and Zn's by 4%. No value here is corrected for that. In five defects' cells with the usual potentials, a cutoff of 600 eV or four k-points moved an element's in r²SCAN by under 1% on average. No larger cell was tried, and no second code has repeated a film. Against seven measured couplings of Zn, Ga and O in crystalline oxides and hydroxides, r²SCAN's median miss was 20%, which misses our bar of 15%, LAK's 20% and HSE06's 18%. r²SCAN's were 20 to 26% too small at three Ga, 43% at the one Zn, and up to 17% too large at three O. With semicore potentials, which we tried afterwards, its median miss was 18%. We found none at In or H, or in a film."], "members": [{"r²SCAN": 0.231, "LAK": 0.229, "HSE06": 0.232}, {"r²SCAN": 0.234, "LAK": 0.232, "HSE06": 0.236}, {"r²SCAN": 0.147, "LAK": 0.142, "HSE06": 0.146}, {"note": "Its form lies over another that a wider search found at its site.", "r²SCAN": 0.252, "LAK": 0.251, "HSE06": 0.254}, {"r²SCAN": 0.281, "LAK": 0.281, "HSE06": 0.284}, {"r²SCAN": 0.151, "LAK": 0.147, "HSE06": 0.151}, {"r²SCAN": 0.252, "LAK": 0.251, "HSE06": 0.253}, {"note": "Its form leaves a lasting rearrangement of the film.", "r²SCAN": 0.175, "LAK": 0.172, "HSE06": 0.175}, {"note": "Its form lies over another that a wider search found at its site.", "r²SCAN": 0.239, "LAK": 0.238, "HSE06": 0.241}, {"r²SCAN": 0.226, "LAK": 0.224, "HSE06": 0.227}, {"r²SCAN": 0.276, "LAK": 0.276, "HSE06": 0.277}, {"note": "Its form leaves a lasting rearrangement of the film.", "r²SCAN": 0.242, "LAK": 0.24, "HSE06": 0.243}, {"note": "Its form leaves a lasting rearrangement of the film.", "r²SCAN": 0.235, "LAK": 0.234, "HSE06": 0.235}, {"r²SCAN": 0.179, "LAK": 0.175, "HSE06": 0.179}, {"note": "Its form leaves a lasting rearrangement of the film.", "r²SCAN": 0.157, "LAK": 0.152, "HSE06": 0.157}, {"note": "Its form lies over another that a wider search found at its site.", "r²SCAN": 0.272, "LAK": 0.272, "HSE06": 0.273}, {"note": "Its form leaves a lasting rearrangement of the film.", "r²SCAN": 0.261, "LAK": 0.261, "HSE06": 0.263}, {"note": "Its form leaves a lasting rearrangement of the film.", "r²SCAN": 0.272, "LAK": 0.271, "HSE06": 0.274}, {"note": "Its form leaves a lasting rearrangement of the film.", "r²SCAN": 0.308, "LAK": 0.309, "HSE06": 0.309}, {"r²SCAN": 0.252, "LAK": 0.251, "HSE06": 0.253}, {"r²SCAN": 0.122, "LAK": 0.116, "HSE06": 0.121}, {"note": "Its form leaves a lasting rearrangement of the film.", "r²SCAN": 0.288, "LAK": 0.288, "HSE06": 0.29}, {"r²SCAN": 0.266, "LAK": 0.266, "HSE06": 0.268}, {"note": "Its form leaves a lasting rearrangement of the film.", "r²SCAN": 0.206, "LAK": 0.205, "HSE06": 0.207}, {"note": "Its form leaves a lasting rearrangement of the film."}, {"note": "Its form leaves a lasting rearrangement of the film.", "r²SCAN": 0.207, "LAK": 0.206, "HSE06": 0.208}, {"r²SCAN": 0.169, "LAK": 0.165, "HSE06": 0.169}, {"r²SCAN": 0.232, "LAK": 0.23, "HSE06": 0.233}]}, {"quantity": "the size of ¹¹⁵In's C_Q at a metal with a share of the trapped electrons at charge −1 (with two electrons trapped on metals), in MHz", "methods_and_checks": ["Plane-wave PAW DFT in VASP 6.6.1, with the potentials In_d, Ga_d_GW, Zn, O and H, at 450 eV, in a periodic amorphous cell of about 72 metal atoms, made self-consistent at the one k-point (¼, ¼, ¼). Each run begins with a rough one in PBEsol, which in a charged cell gives a BRMIX warning, as it starts from neutral atoms. Every run is a single point at a structure that r²SCAN relaxed in our DFT code, in a cell that a learned potential had quenched. A defect's structure is a minimum from a search about one site. It needn't be the lowest there, nor its charge the stable one. The cell has one defect for about 100 O, and a uniform background cancels any charge. Its O are matched to the perfect film's by the least movement, which also names any vacant site, and a distance from the defect is from the nearest of that site and its H. r²SCAN and LAK are meta-GGAs, and HSE06 is a screened hybrid. A quadrupole coupling, as NMR sees it, is C_Q = eQV_zz/h, where V_zz is the largest principal value in size of the electric field gradient at the nucleus, with the atoms at rest and no spin. η is that tensor's asymmetry, from 0 to 1, and near 1 the sign of C_Q means little. Q is 2.85783 for ²H, −25.58 for ¹⁷O, 772 for ¹¹⁵In, 107 for ⁷¹Ga and 122 for ⁶⁷Zn, in mb (Pyykkö, Mol. Phys. 116, 1328, 2018), the last good to 8%. The cores are frozen, so their polarisation is left out. The atoms described are any H, any hydroxyl's O, the nearest metal to any H on metal and, where electrons are trapped, the nearby metal or pair of metals whose spheres gain most s electrons in r²SCAN. Beside an H, those must also match the metals that hold the electrons in our DFT code. If that leaves no O or no metal, the most changed one is added, which is that within 4 Å whose 1s level the defect moves most, up or down. In, Ga and Zn count as bonded to O within 2.65, 2.35 and 2.5 Å, and to H within 2.45, 2.2 and 2.25, and H to O within 1.3. Against PySCF's r²SCAN with all electrons in 11 small molecules, the gradients at In, Ga and Zn were on average 10 to 12% too small with the usual potentials, and 2 to 4% with semicore ones, which free the next s and p shells. With either they were about 4% too small at O, and 3% too large at H. In four cells of amorphous InGaZnO₄, semicore potentials raised In's by 10%, Ga's by 9% and Zn's by 4%. No value here is corrected for that. In five defects' cells with the usual potentials, a cutoff of 600 eV or four k-points moved an element's in r²SCAN by under 1% on average. No larger cell was tried, and no second code has repeated a film. Against seven measured couplings of Zn, Ga and O in crystalline oxides and hydroxides, r²SCAN's median miss was 20%, which misses our bar of 15%, LAK's 20% and HSE06's 18%. r²SCAN's were 20 to 26% too small at three Ga, 43% at the one Zn, and up to 17% too large at three O. With semicore potentials, which we tried afterwards, its median miss was 18%. We found none at In or H, or in a film."], "members": [{"member": "cell 1, site 112, In 11 (4 O)", "note": "Its form leaves a lasting rearrangement of the film. Its form is of a sort that in HSE06 is almost never as stable as charge +1, except in Ga-rich films with no In.", "r²SCAN": 224.0, "LAK": 241.0, "HSE06": 236.0}, {"member": "cell 1, site 112, In 22 (3 O)", "note": "Its form leaves a lasting rearrangement of the film. Its form is of a sort that in HSE06 is almost never as stable as charge +1, except in Ga-rich films with no In.", "r²SCAN": 289.0, "LAK": 302.0, "HSE06": 306.0}, {"note": "Its form is shallow in r²SCAN, and may ionise in a larger cell. Its form leaves a lasting rearrangement of the film. Its form is of a sort that in HSE06 is almost never as stable as charge +1, except in Ga-rich films with no In.", "r²SCAN": 160.0, "LAK": 172.0, "HSE06": 172.0}, {"member": "cell 2, site 127, In 18 (4 O)", "note": "Its form is shallow in r²SCAN, and may ionise in a larger cell. Its form leaves a lasting rearrangement of the film. Its form is of a sort that in HSE06 is almost never as stable as charge +1, except in Ga-rich films with no In.", "r²SCAN": 340.0, "LAK": 354.0, "HSE06": 364.0}, {"member": "cell 2, site 155, In 6 (4 O)", "note": "Its form leaves a lasting rearrangement of the film. Its form lies over another that a wider search found at its site. Its form is of a sort that in HSE06 is almost never as stable as charge +1, except in Ga-rich films with no In.", "r²SCAN": 283.0, "LAK": 288.0, "HSE06": 302.0}, {"member": "cell 2, site 161, In 18 (3 O)", "note": "Its form leaves a lasting rearrangement of the film. Its form is of a sort that in HSE06 is almost never as stable as charge +1, except in Ga-rich films with no In.", "r²SCAN": 379.0, "LAK": 388.0, "HSE06": 401.0}, {"member": "cell 3, site 121, In 0 (4 O)", "note": "Its form leaves a lasting rearrangement of the film. Its form is of a sort that in HSE06 is almost never as stable as charge +1, except in Ga-rich films with no In.", "r²SCAN": 275.0, "LAK": 279.0, "HSE06": 292.0}, {"member": "cell 3, site 135, In 21 (5 O)", "note": "Its form is shallow in r²SCAN, and may ionise in a larger cell. Its form is of a sort that in HSE06 is almost never as stable as charge +1, except in Ga-rich films with no In.", "r²SCAN": 260.0, "LAK": 273.0, "HSE06": 289.0}, {"member": "cell 3, site 151, In 21 (5 O)", "note": "Its form is shallow in r²SCAN, and may ionise in a larger cell. Its form is of a sort that in HSE06 is almost never as stable as charge +1, except in Ga-rich films with no In.", "r²SCAN": 325.0, "LAK": 338.0, "HSE06": 358.0}, {"member": "cell 3, site 74, In 21 (5 O)", "note": "Its form is shallow in r²SCAN, and may ionise in a larger cell. Its form is of a sort that in HSE06 is almost never as stable as charge +1, except in Ga-rich films with no In.", "r²SCAN": 219.0, "LAK": 229.0, "HSE06": 244.0}, {"member": "cell 4, site 109, In 16 (5 O)", "note": "Its form is shallow in r²SCAN, and may ionise in a larger cell. Its form is of a sort that in HSE06 is almost never as stable as charge +1, except in Ga-rich films with no In.", "r²SCAN": 415.0, "LAK": 428.0, "HSE06": 449.0}, {"member": "cell 4, site 117, In 17 (4 O)", "note": "Its form leaves a lasting rearrangement of the film. Its form lies over another that a wider search found at its site. Its form is of a sort that in HSE06 is almost never as stable as charge +1, except in Ga-rich films with no In.", "r²SCAN": 201.0, "LAK": 215.0, "HSE06": 219.0}, {"member": "cell 4, site 117, from a search of the whole cell, In 16 (4 O)", "note": "Its form leaves a lasting rearrangement of the film. Its form is of a sort that in HSE06 is almost never as stable as charge +1, except in Ga-rich films with no In.", "r²SCAN": 470.0, "LAK": 479.0, "HSE06": 498.0}, {"member": "cell 4, site 155, In 11 (2 O)", "note": "Its form is shallow in r²SCAN, and may ionise in a larger cell. Its form is of a sort that in HSE06 is almost never as stable as charge +1, except in Ga-rich films with no In. Its form relaxes to another structure in HSE06.", "r²SCAN": 543.0, "LAK": 550.0, "HSE06": 564.0}, {"member": "cell 4, site 84, In 8 (3 O)", "note": "Its form is shallow in r²SCAN, and may ionise in a larger cell. Its form is of a sort that in HSE06 is almost never as stable as charge +1, except in Ga-rich films with no In.", "r²SCAN": 150.0, "LAK": 145.0, "HSE06": 155.0}, {"member": "cell 5, site 106, In 10 (4 O)", "note": "Its form is of a sort that in HSE06 is almost never as stable as charge +1, except in Ga-rich films with no In.", "r²SCAN": 237.0, "LAK": 244.0, "HSE06": 254.0}, {"member": "cell 5, site 154, In 9 (4 O)", "note": "Its form is shallow in r²SCAN, and may ionise in a larger cell. Its form leaves a lasting rearrangement of the film. Its form is of a sort that in HSE06 is almost never as stable as charge +1, except in Ga-rich films with no In.", "r²SCAN": 297.0, "LAK": 311.0, "HSE06": 321.0}, {"member": "cell 5, site 73, In 10 (3 O)", "note": "Its form leaves a lasting rearrangement of the film. Its form is of a sort that in HSE06 is almost never as stable as charge +1, except in Ga-rich films with no In.", "r²SCAN": 333.0, "LAK": 342.0, "HSE06": 353.0}, {"member": "cell 5, site 73, In 8 (4 O)", "note": "Its form leaves a lasting rearrangement of the film. Its form is of a sort that in HSE06 is almost never as stable as charge +1, except in Ga-rich films with no In.", "r²SCAN": 294.0, "LAK": 310.0, "HSE06": 315.0}, {"member": "cell 6, site 119, In 16 (4 O)", "note": "Its form is of a sort that in HSE06 is almost never as stable as charge +1, except in Ga-rich films with no In.", "r²SCAN": 470.0, "LAK": 482.0, "HSE06": 496.0}, {"member": "cell 6, site 121, In 9 (4 O)", "note": "Its form leaves a lasting rearrangement of the film. Its form is of a sort that in HSE06 is almost never as stable as charge +1, except in Ga-rich films with no In.", "r²SCAN": 471.0, "LAK": 482.0, "HSE06": 500.0}, {"member": "cell 6, site 136, In 1 (4 O)", "note": "Its form is shallow in r²SCAN, and may ionise in a larger cell. Its form is of a sort that in HSE06 is almost never as stable as charge +1, except in Ga-rich films with no In.", "r²SCAN": 165.0, "LAK": 183.0, "HSE06": 183.0}, {"member": "cell 6, site 136, In 2 (5 O)", "note": "Its form is shallow in r²SCAN, and may ionise in a larger cell. Its form is of a sort that in HSE06 is almost never as stable as charge +1, except in Ga-rich films with no In.", "r²SCAN": 188.0, "LAK": 199.0, "HSE06": 203.0}, {"member": "cell 6, site 148, In 16 (3 O)", "note": "Its form is shallow in r²SCAN, and may ionise in a larger cell. Its form leaves a lasting rearrangement of the film. Its form is of a sort that in HSE06 is almost never as stable as charge +1, except in Ga-rich films with no In.", "r²SCAN": 265.0, "LAK": 289.0, "HSE06": 295.0}, {"note": "Its form leaves a lasting rearrangement of the film. Its form lies over another that a wider search found at its site. Its form is of a sort that in HSE06 is almost never as stable as charge +1, except in Ga-rich films with no In. Its form relaxes to another structure in HSE06.", "r²SCAN": 305.0, "LAK": 322.0, "HSE06": 325.0}, {"member": "cell 7, site 161, In 20 (4 O)", "note": "Its form leaves a lasting rearrangement of the film. Its form lies over another that a wider search found at its site. Its form is of a sort that in HSE06 is almost never as stable as charge +1, except in Ga-rich films with no In.", "r²SCAN": 383.0, "LAK": 397.0, "HSE06": 407.0}, {"member": "cell 7, site 72, In 20 (5 O)", "note": "Its form is shallow in r²SCAN, and may ionise in a larger cell. Its form is of a sort that in HSE06 is almost never as stable as charge +1, except in Ga-rich films with no In.", "r²SCAN": 312.0, "LAK": 328.0, "HSE06": 336.0}, {"member": "cell 7, site 80, In 16 (5 O)", "note": "Its form leaves a lasting rearrangement of the film. Its form is of a sort that in HSE06 is almost never as stable as charge +1, except in Ga-rich films with no In.", "r²SCAN": 441.0, "LAK": 456.0, "HSE06": 466.0}, {"member": "cell 7, site 80, In 4 (4 O)", "note": "Its form leaves a lasting rearrangement of the film. Its form is of a sort that in HSE06 is almost never as stable as charge +1, except in Ga-rich films with no In.", "r²SCAN": 323.0, "LAK": 337.0, "HSE06": 343.0}], "agreement": {"margin": 2.0, "all methods": {"on_each_member's_sign": {"agree": 29, "disagree": 0}, "on_each_pair's_order": {"agree": 397, "disagree": 3, "too_close_to_tell": 6}}, "LAK against r²SCAN": {"on_each_member's_sign": {"agree": 29, "disagree": 0}, "on_each_pair's_order": {"agree": 399, "disagree": 1, "too_close_to_tell": 6}, "mean_difference": 11.9, "mean_absolute_difference_as_percent_of_the_mean_size": 3.9, "mean_absolute_difference_in_changes_between_members_as_percent_of_their_mean_size": 4.8}, "HSE06 against r²SCAN": {"on_each_member's_sign": {"agree": 29, "disagree": 0}, "on_each_pair's_order": {"agree": 399, "disagree": 3, "too_close_to_tell": 4}, "mean_difference": 21.7, "mean_absolute_difference_as_percent_of_the_mean_size": 7.0, "mean_absolute_difference_in_changes_between_members_as_percent_of_their_mean_size": 6.2}}}, {"quantity": "the size of ¹¹⁵In's C_Q at the nearest metal to an H on metal at charge −1, in MHz", "methods_and_checks": ["Plane-wave PAW DFT in VASP 6.6.1, with the potentials In_d, Ga_d_GW, Zn, O and H, at 450 eV, in a periodic amorphous cell of about 72 metal atoms, made self-consistent at the one k-point (¼, ¼, ¼). Each run begins with a rough one in PBEsol, which in a charged cell gives a BRMIX warning, as it starts from neutral atoms. Every run is a single point at a structure that r²SCAN relaxed in our DFT code, in a cell that a learned potential had quenched. A defect's structure is a minimum from a search about one site. It needn't be the lowest there, nor its charge the stable one. The cell has one defect for about 100 O, and a uniform background cancels any charge. Its O are matched to the perfect film's by the least movement, which also names any vacant site, and a distance from the defect is from the nearest of that site and its H. r²SCAN and LAK are meta-GGAs, and HSE06 is a screened hybrid. A quadrupole coupling, as NMR sees it, is C_Q = eQV_zz/h, where V_zz is the largest principal value in size of the electric field gradient at the nucleus, with the atoms at rest and no spin. η is that tensor's asymmetry, from 0 to 1, and near 1 the sign of C_Q means little. Q is 2.85783 for ²H, −25.58 for ¹⁷O, 772 for ¹¹⁵In, 107 for ⁷¹Ga and 122 for ⁶⁷Zn, in mb (Pyykkö, Mol. Phys. 116, 1328, 2018), the last good to 8%. The cores are frozen, so their polarisation is left out. The atoms described are any H, any hydroxyl's O, the nearest metal to any H on metal and, where electrons are trapped, the nearby metal or pair of metals whose spheres gain most s electrons in r²SCAN. Beside an H, those must also match the metals that hold the electrons in our DFT code. If that leaves no O or no metal, the most changed one is added, which is that within 4 Å whose 1s level the defect moves most, up or down. In, Ga and Zn count as bonded to O within 2.65, 2.35 and 2.5 Å, and to H within 2.45, 2.2 and 2.25, and H to O within 1.3. Against PySCF's r²SCAN with all electrons in 11 small molecules, the gradients at In, Ga and Zn were on average 10 to 12% too small with the usual potentials, and 2 to 4% with semicore ones, which free the next s and p shells. With either they were about 4% too small at O, and 3% too large at H. In four cells of amorphous InGaZnO₄, semicore potentials raised In's by 10%, Ga's by 9% and Zn's by 4%. No value here is corrected for that. In five defects' cells with the usual potentials, a cutoff of 600 eV or four k-points moved an element's in r²SCAN by under 1% on average. No larger cell was tried, and no second code has repeated a film. Against seven measured couplings of Zn, Ga and O in crystalline oxides and hydroxides, r²SCAN's median miss was 20%, which misses our bar of 15%, LAK's 20% and HSE06's 18%. r²SCAN's were 20 to 26% too small at three Ga, 43% at the one Zn, and up to 17% too large at three O. With semicore potentials, which we tried afterwards, its median miss was 18%. We found none at In or H, or in a film."], "members": [{"member": "cell 1, site 112, In 9 (5 O and 1 H)", "note": "Its form leaves a lasting rearrangement of the film. Its form is of a sort that usually isn't the lowest at this charge.", "r²SCAN": 470.0, "LAK": 466.0, "HSE06": 494.0}, {"member": "cell 1, site 152, In 23 (4 O and 1 H)", "note": "Its form is of a sort that usually isn't the lowest at this charge.", "r²SCAN": 384.0, "LAK": 383.0, "HSE06": 404.0}, {"member": "cell 3, site 121, In 19 (5 O and 1 H)", "note": "Its form leaves a lasting rearrangement of the film. Its form is of a sort that usually isn't the lowest at this charge.", "r²SCAN": 121.0, "LAK": 118.0, "HSE06": 128.0}, {"member": "cell 5, site 106, In 5 (4 O and 1 H)", "note": "Its form leaves a lasting rearrangement of the film. Its form is of a sort that usually isn't the lowest at this charge.", "r²SCAN": 317.0, "LAK": 313.0, "HSE06": 330.0}, {"member": "cell 6, site 148, In 16 (4 O and 1 H)", "note": "Its form is of a sort that usually isn't the lowest at this charge.", "r²SCAN": 369.0, "LAK": 370.0, "HSE06": 389.0}, {"note": "Its form is of a sort that usually isn't the lowest at this charge.", "r²SCAN": 338.0, "LAK": 338.0, "HSE06": 356.0}], "agreement": {"margin": 2.0, "all methods": {"on_each_member's_sign": {"agree": 6, "disagree": 0}, "on_each_pair's_order": {"agree": 15, "disagree": 0}}, "LAK against r²SCAN": {"on_each_member's_sign": {"agree": 6, "disagree": 0}, "on_each_pair's_order": {"agree": 15, "disagree": 0}, "mean_difference": -1.83, "mean_absolute_difference_as_percent_of_the_mean_size": 0.7, "mean_absolute_difference_in_changes_between_members_as_percent_of_their_mean_size": 2.0}, "HSE06 against r²SCAN": {"on_each_member's_sign": {"agree": 6, "disagree": 0}, "on_each_pair's_order": {"agree": 15, "disagree": 0}, "mean_difference": 17.0, "mean_absolute_difference_as_percent_of_the_mean_size": 5.1, "mean_absolute_difference_in_changes_between_members_as_percent_of_their_mean_size": 5.5}}}, {"quantity": "the size of ¹¹⁵In's C_Q at the most changed metal within 4 Å at charge +1, in MHz", "methods_and_checks": ["Plane-wave PAW DFT in VASP 6.6.1, with the potentials In_d, Ga_d_GW, Zn, O and H, at 450 eV, in a periodic amorphous cell of about 72 metal atoms, made self-consistent at the one k-point (¼, ¼, ¼). Each run begins with a rough one in PBEsol, which in a charged cell gives a BRMIX warning, as it starts from neutral atoms. Every run is a single point at a structure that r²SCAN relaxed in our DFT code, in a cell that a learned potential had quenched. A defect's structure is a minimum from a search about one site. It needn't be the lowest there, nor its charge the stable one. The cell has one defect for about 100 O, and a uniform background cancels any charge. Its O are matched to the perfect film's by the least movement, which also names any vacant site, and a distance from the defect is from the nearest of that site and its H. r²SCAN and LAK are meta-GGAs, and HSE06 is a screened hybrid. A quadrupole coupling, as NMR sees it, is C_Q = eQV_zz/h, where V_zz is the largest principal value in size of the electric field gradient at the nucleus, with the atoms at rest and no spin. η is that tensor's asymmetry, from 0 to 1, and near 1 the sign of C_Q means little. Q is 2.85783 for ²H, −25.58 for ¹⁷O, 772 for ¹¹⁵In, 107 for ⁷¹Ga and 122 for ⁶⁷Zn, in mb (Pyykkö, Mol. Phys. 116, 1328, 2018), the last good to 8%. The cores are frozen, so their polarisation is left out. The atoms described are any H, any hydroxyl's O, the nearest metal to any H on metal and, where electrons are trapped, the nearby metal or pair of metals whose spheres gain most s electrons in r²SCAN. Beside an H, those must also match the metals that hold the electrons in our DFT code. If that leaves no O or no metal, the most changed one is added, which is that within 4 Å whose 1s level the defect moves most, up or down. In, Ga and Zn count as bonded to O within 2.65, 2.35 and 2.5 Å, and to H within 2.45, 2.2 and 2.25, and H to O within 1.3. Against PySCF's r²SCAN with all electrons in 11 small molecules, the gradients at In, Ga and Zn were on average 10 to 12% too small with the usual potentials, and 2 to 4% with semicore ones, which free the next s and p shells. With either they were about 4% too small at O, and 3% too large at H. In four cells of amorphous InGaZnO₄, semicore potentials raised In's by 10%, Ga's by 9% and Zn's by 4%. No value here is corrected for that. In five defects' cells with the usual potentials, a cutoff of 600 eV or four k-points moved an element's in r²SCAN by under 1% on average. No larger cell was tried, and no second code has repeated a film. Against seven measured couplings of Zn, Ga and O in crystalline oxides and hydroxides, r²SCAN's median miss was 20%, which misses our bar of 15%, LAK's 20% and HSE06's 18%. r²SCAN's were 20 to 26% too small at three Ga, 43% at the one Zn, and up to 17% too large at three O. With semicore potentials, which we tried afterwards, its median miss was 18%. We found none at In or H, or in a film."], "members": [{"member": "cell 1, site 112, In 9 (5 O)", "r²SCAN": 290.0, "LAK": 288.0, "HSE06": 307.0}, {"member": "cell 1, site 117, In 18 (6 O)", "r²SCAN": 171.0, "LAK": 171.0, "HSE06": 182.0}, {"member": "cell 1, site 143, In 1 (5 O)", "r²SCAN": 33.0, "LAK": 33.0, "HSE06": 37.0}, {"member": "cell 1, site 152, In 23 (6 O)", "note": "Its form lies over another that a wider search found at its site.", "r²SCAN": 260.0, "LAK": 259.0, "HSE06": 276.0}, {"member": "cell 3, site 121, In 22 (4 O)", "r²SCAN": 159.0, "LAK": 158.0, "HSE06": 172.0}, {"member": "cell 3, site 74, In 18 (5 O)", "r²SCAN": 269.0, "LAK": 267.0, "HSE06": 282.0}, {"member": "cell 4, site 155, In 19 (5 O)", "r²SCAN": 256.0, "LAK": 254.0, "HSE06": 273.0}, {"member": "cell 5, site 88, In 19 (5 O)", "r²SCAN": 236.0, "LAK": 232.0, "HSE06": 252.0}, {"member": "cell 6, site 119, In 11 (5 O)", "r²SCAN": 222.0, "LAK": 219.0, "HSE06": 233.0}, {"member": "cell 6, site 121, In 21 (6 O)", "note": "Its form leaves a lasting rearrangement of the film.", "r²SCAN": 193.0, "LAK": 193.0, "HSE06": 203.0}, {"member": "cell 6, site 136, In 2 (6 O)", "r²SCAN": 105.0, "LAK": 104.0, "HSE06": 109.0}, {"member": "cell 6, site 148, In 16 (6 O)", "note": "Its form leaves a lasting rearrangement of the film.", "r²SCAN": 253.0, "LAK": 251.0, "HSE06": 265.0}], "agreement": {"margin": 2.0, "all methods": {"on_each_member's_sign": {"agree": 12, "disagree": 0}, "on_each_pair's_order": {"agree": 66, "disagree": 0}}, "LAK against r²SCAN": {"on_each_member's_sign": {"agree": 12, "disagree": 0}, "on_each_pair's_order": {"agree": 66, "disagree": 0}, "mean_difference": -1.5, "mean_absolute_difference_as_percent_of_the_mean_size": 0.7, "mean_absolute_difference_in_changes_between_members_as_percent_of_their_mean_size": 1.7}, "HSE06 against r²SCAN": {"on_each_member's_sign": {"agree": 12, "disagree": 0}, "on_each_pair's_order": {"agree": 66, "disagree": 0}, "mean_difference": 12.0, "mean_absolute_difference_as_percent_of_the_mean_size": 5.9, "mean_absolute_difference_in_changes_between_members_as_percent_of_their_mean_size": 5.9}}}, {"quantity": "the size of ¹⁷O's C_Q at a hydroxyl's O at charge −1 (with two electrons trapped on metals), in MHz", "methods_and_checks": ["Plane-wave PAW DFT in VASP 6.6.1, with the potentials In_d, Ga_d_GW, Zn, O and H, at 450 eV, in a periodic amorphous cell of about 72 metal atoms, made self-consistent at the one k-point (¼, ¼, ¼). Each run begins with a rough one in PBEsol, which in a charged cell gives a BRMIX warning, as it starts from neutral atoms. Every run is a single point at a structure that r²SCAN relaxed in our DFT code, in a cell that a learned potential had quenched. A defect's structure is a minimum from a search about one site. It needn't be the lowest there, nor its charge the stable one. The cell has one defect for about 100 O, and a uniform background cancels any charge. Its O are matched to the perfect film's by the least movement, which also names any vacant site, and a distance from the defect is from the nearest of that site and its H. r²SCAN and LAK are meta-GGAs, and HSE06 is a screened hybrid. A quadrupole coupling, as NMR sees it, is C_Q = eQV_zz/h, where V_zz is the largest principal value in size of the electric field gradient at the nucleus, with the atoms at rest and no spin. η is that tensor's asymmetry, from 0 to 1, and near 1 the sign of C_Q means little. Q is 2.85783 for ²H, −25.58 for ¹⁷O, 772 for ¹¹⁵In, 107 for ⁷¹Ga and 122 for ⁶⁷Zn, in mb (Pyykkö, Mol. Phys. 116, 1328, 2018), the last good to 8%. The cores are frozen, so their polarisation is left out. The atoms described are any H, any hydroxyl's O, the nearest metal to any H on metal and, where electrons are trapped, the nearby metal or pair of metals whose spheres gain most s electrons in r²SCAN. Beside an H, those must also match the metals that hold the electrons in our DFT code. If that leaves no O or no metal, the most changed one is added, which is that within 4 Å whose 1s level the defect moves most, up or down. In, Ga and Zn count as bonded to O within 2.65, 2.35 and 2.5 Å, and to H within 2.45, 2.2 and 2.25, and H to O within 1.3. Against PySCF's r²SCAN with all electrons in 11 small molecules, the gradients at In, Ga and Zn were on average 10 to 12% too small with the usual potentials, and 2 to 4% with semicore ones, which free the next s and p shells. With either they were about 4% too small at O, and 3% too large at H. In four cells of amorphous InGaZnO₄, semicore potentials raised In's by 10%, Ga's by 9% and Zn's by 4%. No value here is corrected for that. In five defects' cells with the usual potentials, a cutoff of 600 eV or four k-points moved an element's in r²SCAN by under 1% on average. No larger cell was tried, and no second code has repeated a film. Against seven measured couplings of Zn, Ga and O in crystalline oxides and hydroxides, r²SCAN's median miss was 20%, which misses our bar of 15%, LAK's 20% and HSE06's 18%. r²SCAN's were 20 to 26% too small at three Ga, 43% at the one Zn, and up to 17% too large at three O. With semicore potentials, which we tried afterwards, its median miss was 18%. We found none at In or H, or in a film."], "members": [{"member": "cell 1, site 112, O 114 (In2Zn)", "note": "Its form leaves a lasting rearrangement of the film. Its form is of a sort that in HSE06 is almost never as stable as charge +1, except in Ga-rich films with no In.", "r²SCAN": 3.19, "LAK": 3.55, "HSE06": 3.19}, {"member": "cell 1, site 117, O 81 (Zn4)", "note": "Its form is shallow in r²SCAN, and may ionise in a larger cell. Its form leaves a lasting rearrangement of the film. Its form is of a sort that in HSE06 is almost never as stable as charge +1, except in Ga-rich films with no In.", "r²SCAN": 1.35, "LAK": 1.58, "HSE06": 1.45}, {"member": "cell 1, site 143, O 83 (In2Zn2)", "note": "Its form is shallow in r²SCAN, and may ionise in a larger cell. Its form lies over another that a wider search found at its site. Its form is of a sort that in HSE06 is almost never as stable as charge +1, except in Ga-rich films with no In.", "r²SCAN": 6.73, "LAK": 7.03, "HSE06": 6.64}, {"member": "cell 1, site 152, O 129 (InGaZn)", "note": "Its form is shallow in r²SCAN, and may ionise in a larger cell. Its form leaves a lasting rearrangement of the film. Its form lies over another that a wider search found at its site. Its form is of a sort that in HSE06 is almost never as stable as charge +1, except in Ga-rich films with no In.", "r²SCAN": 3.64, "LAK": 3.98, "HSE06": 3.58}, {"note": "Its form is shallow in r²SCAN, and may ionise in a larger cell. Its form leaves a lasting rearrangement of the film. Its form is of a sort that in HSE06 is almost never as stable as charge +1, except in Ga-rich films with no In.", "r²SCAN": 5.85, "LAK": 6.12, "HSE06": 5.85}, {"member": "cell 2, site 127, O 104 (InZn2)", "note": "Its form is shallow in r²SCAN, and may ionise in a larger cell. Its form leaves a lasting rearrangement of the film. Its form is of a sort that in HSE06 is almost never as stable as charge +1, except in Ga-rich films with no In.", "r²SCAN": 5.55, "LAK": 5.9, "HSE06": 5.58}, {"member": "cell 2, site 155, O 89 (In3)", "note": "Its form leaves a lasting rearrangement of the film. Its form lies over another that a wider search found at its site. Its form is of a sort that in HSE06 is almost never as stable as charge +1, except in Ga-rich films with no In.", "r²SCAN": 2.26, "LAK": 2.42, "HSE06": 2.42}, {"member": "cell 2, site 161, O 107 (InZn2)", "note": "Its form leaves a lasting rearrangement of the film. Its form is of a sort that in HSE06 is almost never as stable as charge +1, except in Ga-rich films with no In.", "r²SCAN": 5.82, "LAK": 6.17, "HSE06": 5.85}, {"member": "cell 3, site 121, O 81 (In3)", "note": "Its form leaves a lasting rearrangement of the film. Its form is of a sort that in HSE06 is almost never as stable as charge +1, except in Ga-rich films with no In.", "r²SCAN": 7.05, "LAK": 7.48, "HSE06": 6.98}, {"member": "cell 3, site 135, O 156 (InZn2)", "note": "Its form is shallow in r²SCAN, and may ionise in a larger cell. Its form is of a sort that in HSE06 is almost never as stable as charge +1, except in Ga-rich films with no In.", "r²SCAN": 3.92, "LAK": 4.24, "HSE06": 3.89}, {"member": "cell 3, site 151, O 77 (In2Zn)", "note": "Its form is shallow in r²SCAN, and may ionise in a larger cell. Its form is of a sort that in HSE06 is almost never as stable as charge +1, except in Ga-rich films with no In.", "r²SCAN": 6.0, "LAK": 6.41, "HSE06": 6.0}, {"member": "cell 3, site 74, O 153 (InZn2)", "note": "Its form is shallow in r²SCAN, and may ionise in a larger cell. Its form is of a sort that in HSE06 is almost never as stable as charge +1, except in Ga-rich films with no In.", "r²SCAN": 6.08, "LAK": 6.4, "HSE06": 6.11}, {"member": "cell 4, site 109, O 109 (GaZn2)", "note": "Its form is shallow in r²SCAN, and may ionise in a larger cell. Its form is of a sort that in HSE06 is almost never as stable as charge +1, except in Ga-rich films with no In.", "r²SCAN": 5.2, "LAK": 5.41, "HSE06": 5.25}, {"member": "cell 4, site 117, O 117 (Zn3)", "note": "Its form leaves a lasting rearrangement of the film. Its form lies over another that a wider search found at its site. Its form is of a sort that in HSE06 is almost never as stable as charge +1, except in Ga-rich films with no In.", "r²SCAN": 3.99, "LAK": 4.29, "HSE06": 4.0}, {"member": "cell 4, site 117, from a search of the whole cell, O 90 (Zn3)", "note": "Its form leaves a lasting rearrangement of the film. Its form is of a sort that in HSE06 is almost never as stable as charge +1, except in Ga-rich films with no In.", "r²SCAN": 5.08, "LAK": 5.49, "HSE06": 5.12}, {"member": "cell 4, site 155, O 98 (InGa)", "note": "Its form is shallow in r²SCAN, and may ionise in a larger cell. Its form is of a sort that in HSE06 is almost never as stable as charge +1, except in Ga-rich films with no In. Its form relaxes to another structure in HSE06.", "r²SCAN": 4.51, "LAK": 4.47, "HSE06": 4.63}, {"member": "cell 4, site 84, O 120 (InZn)", "note": "Its form is shallow in r²SCAN, and may ionise in a larger cell. Its form is of a sort that in HSE06 is almost never as stable as charge +1, except in Ga-rich films with no In.", "r²SCAN": 5.23, "LAK": 5.16, "HSE06": 5.43}, {"member": "cell 5, site 106, O 106 (In2Zn)", "note": "Its form is of a sort that in HSE06 is almost never as stable as charge +1, except in Ga-rich films with no In.", "r²SCAN": 4.57, "LAK": 4.89, "HSE06": 4.57}, {"member": "cell 5, site 154, O 89 (InZn2)", "note": "Its form is shallow in r²SCAN, and may ionise in a larger cell. Its form leaves a lasting rearrangement of the film. Its form is of a sort that in HSE06 is almost never as stable as charge +1, except in Ga-rich films with no In.", "r²SCAN": 6.64, "LAK": 6.96, "HSE06": 6.61}, {"member": "cell 5, site 73, O 90 (GaZn)", "note": "Its form leaves a lasting rearrangement of the film. Its form is of a sort that in HSE06 is almost never as stable as charge +1, except in Ga-rich films with no In.", "r²SCAN": 5.91, "LAK": 5.72, "HSE06": 6.06}, {"member": "cell 5, site 88, O 77 (Zn3)", "note": "Its form is shallow in r²SCAN, and may ionise in a larger cell. Its form leaves a lasting rearrangement of the film. Its form is of a sort that in HSE06 is almost never as stable as charge +1, except in Ga-rich films with no In.", "r²SCAN": 4.6, "LAK": 4.78, "HSE06": 4.73}, {"member": "cell 6, site 119, O 161 (InZn2)", "note": "Its form is of a sort that in HSE06 is almost never as stable as charge +1, except in Ga-rich films with no In.", "r²SCAN": 5.38, "LAK": 5.7}, {"member": "cell 6, site 121, O 77 (Ga2)", "note": "Its form leaves a lasting rearrangement of the film. Its form is of a sort that in HSE06 is almost never as stable as charge +1, except in Ga-rich films with no In.", "r²SCAN": 6.86, "LAK": 6.77, "HSE06": 7.04}, {"member": "cell 6, site 136, O 90 (Zn2)", "note": "Its form is shallow in r²SCAN, and may ionise in a larger cell. Its form is of a sort that in HSE06 is almost never as stable as charge +1, except in Ga-rich films with no In.", "r²SCAN": 7.54, "LAK": 7.89, "HSE06": 7.58}, {"member": "cell 6, site 148, O 84 (In2Zn)", "note": "Its form is shallow in r²SCAN, and may ionise in a larger cell. Its form leaves a lasting rearrangement of the film. Its form is of a sort that in HSE06 is almost never as stable as charge +1, except in Ga-rich films with no In.", "r²SCAN": 3.77, "LAK": 4.1, "HSE06": 3.81}, {"note": "Its form leaves a lasting rearrangement of the film. Its form lies over another that a wider search found at its site. Its form is of a sort that in HSE06 is almost never as stable as charge +1, except in Ga-rich films with no In. Its form relaxes to another structure in HSE06.", "r²SCAN": 3.98, "LAK": 4.38, "HSE06": 4.01}, {"member": "cell 7, site 161, O 113 (InZn)", "note": "Its form leaves a lasting rearrangement of the film. Its form lies over another that a wider search found at its site. Its form is of a sort that in HSE06 is almost never as stable as charge +1, except in Ga-rich films with no In.", "r²SCAN": 5.6, "LAK": 5.93, "HSE06": 5.64}, {"member": "cell 7, site 72, O 113 (In2Zn)", "note": "Its form is shallow in r²SCAN, and may ionise in a larger cell. Its form is of a sort that in HSE06 is almost never as stable as charge +1, except in Ga-rich films with no In.", "r²SCAN": 3.4, "LAK": 3.67, "HSE06": 3.48}, {"member": "cell 7, site 80, O 147 (InGaZn)", "note": "Its form leaves a lasting rearrangement of the film. Its form is of a sort that in HSE06 is almost never as stable as charge +1, except in Ga-rich films with no In.", "r²SCAN": 4.24, "LAK": 4.29, "HSE06": 4.35}]}, {"quantity": "the size of ¹⁷O's C_Q at a hydroxyl's O at charge +1, in MHz", "methods_and_checks": ["Plane-wave PAW DFT in VASP 6.6.1, with the potentials In_d, Ga_d_GW, Zn, O and H, at 450 eV, in a periodic amorphous cell of about 72 metal atoms, made self-consistent at the one k-point (¼, ¼, ¼). Each run begins with a rough one in PBEsol, which in a charged cell gives a BRMIX warning, as it starts from neutral atoms. Every run is a single point at a structure that r²SCAN relaxed in our DFT code, in a cell that a learned potential had quenched. A defect's structure is a minimum from a search about one site. It needn't be the lowest there, nor its charge the stable one. The cell has one defect for about 100 O, and a uniform background cancels any charge. Its O are matched to the perfect film's by the least movement, which also names any vacant site, and a distance from the defect is from the nearest of that site and its H. r²SCAN and LAK are meta-GGAs, and HSE06 is a screened hybrid. A quadrupole coupling, as NMR sees it, is C_Q = eQV_zz/h, where V_zz is the largest principal value in size of the electric field gradient at the nucleus, with the atoms at rest and no spin. η is that tensor's asymmetry, from 0 to 1, and near 1 the sign of C_Q means little. Q is 2.85783 for ²H, −25.58 for ¹⁷O, 772 for ¹¹⁵In, 107 for ⁷¹Ga and 122 for ⁶⁷Zn, in mb (Pyykkö, Mol. Phys. 116, 1328, 2018), the last good to 8%. The cores are frozen, so their polarisation is left out. The atoms described are any H, any hydroxyl's O, the nearest metal to any H on metal and, where electrons are trapped, the nearby metal or pair of metals whose spheres gain most s electrons in r²SCAN. Beside an H, those must also match the metals that hold the electrons in our DFT code. If that leaves no O or no metal, the most changed one is added, which is that within 4 Å whose 1s level the defect moves most, up or down. In, Ga and Zn count as bonded to O within 2.65, 2.35 and 2.5 Å, and to H within 2.45, 2.2 and 2.25, and H to O within 1.3. Against PySCF's r²SCAN with all electrons in 11 small molecules, the gradients at In, Ga and Zn were on average 10 to 12% too small with the usual potentials, and 2 to 4% with semicore ones, which free the next s and p shells. With either they were about 4% too small at O, and 3% too large at H. In four cells of amorphous InGaZnO₄, semicore potentials raised In's by 10%, Ga's by 9% and Zn's by 4%. No value here is corrected for that. In five defects' cells with the usual potentials, a cutoff of 600 eV or four k-points moved an element's in r²SCAN by under 1% on average. No larger cell was tried, and no second code has repeated a film. Against seven measured couplings of Zn, Ga and O in crystalline oxides and hydroxides, r²SCAN's median miss was 20%, which misses our bar of 15%, LAK's 20% and HSE06's 18%. r²SCAN's were 20 to 26% too small at three Ga, 43% at the one Zn, and up to 17% too large at three O. With semicore potentials, which we tried afterwards, its median miss was 18%. We found none at In or H, or in a film."], "members": [{"member": "cell 1, site 112, O 158 (InGa)", "r²SCAN": 5.6, "LAK": 5.77, "HSE06": 5.67}, {"member": "cell 1, site 117, O 119 (In2Zn)", "r²SCAN": 4.67, "LAK": 5.03, "HSE06": 4.66}, {"member": "cell 1, site 143, O 99 (Zn3)", "r²SCAN": 2.87, "LAK": 3.1, "HSE06": 2.97}, {"member": "cell 1, site 152, O 129 (InGaZn)", "note": "Its form lies over another that a wider search found at its site.", "r²SCAN": 4.96, "LAK": 5.32, "HSE06": 4.98}, {"r²SCAN": 6.22, "LAK": 6.53, "HSE06": 6.25}, {"member": "cell 2, site 127, O 72 (In2Zn)", "r²SCAN": 4.1, "LAK": 4.03, "HSE06": 4.2}, {"member": "cell 2, site 155, O 133 (Zn3)", "r²SCAN": 5.57, "LAK": 5.84, "HSE06": 5.63}, {"member": "cell 2, site 161, O 131 (In2Zn)", "note": "Its form leaves a lasting rearrangement of the film.", "r²SCAN": 4.3, "LAK": 4.61, "HSE06": 4.31}, {"member": "cell 3, site 121, O 81 (In3)", "r²SCAN": 5.81, "LAK": 6.1, "HSE06": 5.8}, {"member": "cell 3, site 135, O 109 (In2Zn)", "note": "Its form lies over another that a wider search found at its site.", "LAK": 5.86, "HSE06": 5.42}, {"r²SCAN": 4.87, "LAK": 5.22, "HSE06": 4.9}, {"member": "cell 3, site 74, O 91 (InGaZn)", "r²SCAN": 6.57, "LAK": 6.81, "HSE06": 6.59}, {"member": "cell 4, site 109, O 127 (InZn2)", "note": "Its form leaves a lasting rearrangement of the film.", "r²SCAN": 4.74, "LAK": 5.12, "HSE06": 4.71}, {"member": "cell 4, site 117, O 118 (Zn3)", "note": "Its form leaves a lasting rearrangement of the film.", "r²SCAN": 5.07, "LAK": 5.34, "HSE06": 5.15}, {"member": "cell 4, site 155, O 155 (In2Zn)", "r²SCAN": 3.5, "LAK": 3.85, "HSE06": 3.49}, {"member": "cell 4, site 84, O 120 (InZn2)", "note": "Its form leaves a lasting rearrangement of the film.", "r²SCAN": 4.66, "LAK": 4.62, "HSE06": 4.8}, {"member": "cell 5, site 106, O 147 (InGaZn)", "note": "Its form lies over another that a wider search found at its site.", "r²SCAN": 6.22, "LAK": 6.55, "HSE06": 6.18}, {"member": "cell 5, site 106, from a later search, O 147 (InZn)", "note": "Its form leaves a lasting rearrangement of the film.", "r²SCAN": 6.32, "LAK": 6.09, "HSE06": 6.58}, {"member": "cell 5, site 154, O 141 (InGaZn)", "note": "Its form leaves a lasting rearrangement of the film.", "r²SCAN": 5.55, "LAK": 5.85, "HSE06": 5.58}, {"member": "cell 5, site 73, O 117 (In2Zn)", "note": "Its form leaves a lasting rearrangement of the film.", "r²SCAN": 6.83, "LAK": 7.13, "HSE06": 6.82}, {"member": "cell 5, site 88, O 127 (In2Zn)", "r²SCAN": 5.68, "LAK": 6.01, "HSE06": 5.69}, {"member": "cell 6, site 119, O 141 (InZn2)", "r²SCAN": 3.63, "LAK": 3.69, "HSE06": 3.73}, {"note": "Its form leaves a lasting rearrangement of the film.", "r²SCAN": 6.13, "LAK": 6.51, "HSE06": 6.11}, {"member": "cell 6, site 136, O 74 (In3)", "r²SCAN": 6.01, "LAK": 6.35, "HSE06": 5.95}, {"member": "cell 6, site 148, O 84 (In3)", "note": "Its form leaves a lasting rearrangement of the film.", "r²SCAN": 4.71, "LAK": 4.94, "HSE06": 4.74}, {"note": "Its form leaves a lasting rearrangement of the film."}, {"member": "cell 7, site 161, O 94 (InZn2)", "note": "Its form leaves a lasting rearrangement of the film.", "r²SCAN": 4.4, "LAK": 4.63, "HSE06": 4.48}, {"member": "cell 7, site 72, O 154 (InGaZn)", "r²SCAN": 4.03, "LAK": 4.12, "HSE06": 4.11}, {"member": "cell 7, site 80, O 143 (Zn3)", "r²SCAN": 4.57, "LAK": 4.92, "HSE06": 4.62}]}, {"quantity": "the size of ¹⁷O's C_Q at the most changed O within 4 Å at charge −1, in MHz", "methods_and_checks": ["Plane-wave PAW DFT in VASP 6.6.1, with the potentials In_d, Ga_d_GW, Zn, O and H, at 450 eV, in a periodic amorphous cell of about 72 metal atoms, made self-consistent at the one k-point (¼, ¼, ¼). Each run begins with a rough one in PBEsol, which in a charged cell gives a BRMIX warning, as it starts from neutral atoms. Every run is a single point at a structure that r²SCAN relaxed in our DFT code, in a cell that a learned potential had quenched. A defect's structure is a minimum from a search about one site. It needn't be the lowest there, nor its charge the stable one. The cell has one defect for about 100 O, and a uniform background cancels any charge. Its O are matched to the perfect film's by the least movement, which also names any vacant site, and a distance from the defect is from the nearest of that site and its H. r²SCAN and LAK are meta-GGAs, and HSE06 is a screened hybrid. A quadrupole coupling, as NMR sees it, is C_Q = eQV_zz/h, where V_zz is the largest principal value in size of the electric field gradient at the nucleus, with the atoms at rest and no spin. η is that tensor's asymmetry, from 0 to 1, and near 1 the sign of C_Q means little. Q is 2.85783 for ²H, −25.58 for ¹⁷O, 772 for ¹¹⁵In, 107 for ⁷¹Ga and 122 for ⁶⁷Zn, in mb (Pyykkö, Mol. Phys. 116, 1328, 2018), the last good to 8%. The cores are frozen, so their polarisation is left out. The atoms described are any H, any hydroxyl's O, the nearest metal to any H on metal and, where electrons are trapped, the nearby metal or pair of metals whose spheres gain most s electrons in r²SCAN. Beside an H, those must also match the metals that hold the electrons in our DFT code. If that leaves no O or no metal, the most changed one is added, which is that within 4 Å whose 1s level the defect moves most, up or down. In, Ga and Zn count as bonded to O within 2.65, 2.35 and 2.5 Å, and to H within 2.45, 2.2 and 2.25, and H to O within 1.3. Against PySCF's r²SCAN with all electrons in 11 small molecules, the gradients at In, Ga and Zn were on average 10 to 12% too small with the usual potentials, and 2 to 4% with semicore ones, which free the next s and p shells. With either they were about 4% too small at O, and 3% too large at H. In four cells of amorphous InGaZnO₄, semicore potentials raised In's by 10%, Ga's by 9% and Zn's by 4%. No value here is corrected for that. In five defects' cells with the usual potentials, a cutoff of 600 eV or four k-points moved an element's in r²SCAN by under 1% on average. No larger cell was tried, and no second code has repeated a film. Against seven measured couplings of Zn, Ga and O in crystalline oxides and hydroxides, r²SCAN's median miss was 20%, which misses our bar of 15%, LAK's 20% and HSE06's 18%. r²SCAN's were 20 to 26% too small at three Ga, 43% at the one Zn, and up to 17% too large at three O. With semicore potentials, which we tried afterwards, its median miss was 18%. We found none at In or H, or in a film."], "members": [{"member": "cell 1, site 112, O 98 (In3Ga)", "note": "Its form leaves a lasting rearrangement of the film. Its form is of a sort that usually isn't the lowest at this charge.", "r²SCAN": 3.86, "LAK": 3.71, "HSE06": 4.0}, {"member": "cell 1, site 117, O 79 (InZn2)", "note": "Its form is of a sort that usually isn't the lowest at this charge.", "r²SCAN": 3.8, "LAK": 3.57, "HSE06": 3.94}, {"member": "cell 1, site 143, O 136 (In2GaZn)", "note": "Its form is of a sort that usually isn't the lowest at this charge.", "r²SCAN": 4.06, "LAK": 3.94, "HSE06": 4.24}, {"member": "cell 1, site 152, O 83 (InZn2)", "note": "Its form is of a sort that usually isn't the lowest at this charge.", "r²SCAN": 5.33, "LAK": 5.12, "HSE06": 5.44}, {"note": "Its form is of a sort that usually isn't the lowest at this charge.", "r²SCAN": 2.61, "LAK": 2.54, "HSE06": 2.67}, {"member": "cell 2, site 127, O 135 (In2Ga)", "note": "Its form is of a sort that usually isn't the lowest at this charge.", "r²SCAN": 4.8, "LAK": 4.42, "HSE06": 5.08}, {"note": "Its form is of a sort that usually isn't the lowest at this charge. Its form relaxes to another structure in HSE06.", "r²SCAN": 2.31, "LAK": 2.21, "HSE06": 2.48}, {"member": "cell 2, site 161, O 117 (In3Ga)", "note": "Its form lies over another that a wider search found at its site. Its form is of a sort that usually isn't the lowest at this charge.", "r²SCAN": 1.83, "LAK": 1.74, "HSE06": 1.94}, {"member": "cell 2, site 161, from a later search, O 157 (In3)", "note": "Its form leaves a lasting rearrangement of the film. Its form is of a sort that usually isn't the lowest at this charge.", "r²SCAN": 4.41, "LAK": 4.01, "HSE06": 4.7}, {"member": "cell 3, site 121, O 120 (In2Zn2)", "note": "Its form leaves a lasting rearrangement of the film. Its form is of a sort that usually isn't the lowest at this charge.", "r²SCAN": 2.98, "LAK": 2.8, "HSE06": 3.14}, {"member": "cell 3, site 135, O 137 (In2Zn)", "note": "Its form leaves a lasting rearrangement of the film. Its form is of a sort that usually isn't the lowest at this charge.", "r²SCAN": 4.09, "LAK": 3.85, "HSE06": 4.33}, {"member": "cell 3, site 151, O 120 (In2Zn2)", "note": "Its form is of a sort that usually isn't the lowest at this charge.", "r²SCAN": 4.1, "LAK": 3.92, "HSE06": 4.22}, {"member": "cell 3, site 74, O 116 (In3)", "note": "Its form leaves a lasting rearrangement of the film. Its form is of a sort that usually isn't the lowest at this charge.", "r²SCAN": 5.57, "LAK": 5.09, "HSE06": 5.88}, {"member": "cell 4, site 109, O 134 (InGaZn)", "note": "Its form leaves a lasting rearrangement of the film. Its form is of a sort that usually isn't the lowest at this charge.", "r²SCAN": 4.24, "LAK": 3.82, "HSE06": 4.51}, {"member": "cell 4, site 117, O 106 (InZn3)", "note": "Its form leaves a lasting rearrangement of the film. Its form is of a sort that usually isn't the lowest at this charge.", "r²SCAN": 2.52, "LAK": 2.37, "HSE06": 2.63}, {"member": "cell 4, site 84, O 112 (Ga2Zn)", "note": "Its form is of a sort that usually isn't the lowest at this charge.", "r²SCAN": 4.53, "LAK": 4.31, "HSE06": 4.7}, {"member": "cell 5, site 106, O 116 (InGaZn)", "note": "Its form leaves a lasting rearrangement of the film. Its form is of a sort that usually isn't the lowest at this charge.", "r²SCAN": 5.16, "LAK": 4.84, "HSE06": 5.38}, {"member": "cell 5, site 154, O 81 (InZn3)", "note": "Its form leaves a lasting rearrangement of the film. Its form is of a sort that usually isn't the lowest at this charge.", "r²SCAN": 0.91, "LAK": 0.91, "HSE06": 1.0}, {"member": "cell 5, site 73, O 90 (In2Ga)", "note": "Its form leaves a lasting rearrangement of the film. Its form is of a sort that usually isn't the lowest at this charge.", "r²SCAN": 3.66, "LAK": 3.49, "HSE06": 3.78}, {"member": "cell 5, site 88, O 92 (InGaZn2)", "note": "Its form leaves a lasting rearrangement of the film. Its form is of a sort that usually isn't the lowest at this charge.", "r²SCAN": 3.48, "LAK": 3.35, "HSE06": 3.57}, {"member": "cell 6, site 119, O 129 (GaZn3)", "note": "Its form leaves a lasting rearrangement of the film. Its form is of a sort that usually isn't the lowest at this charge.", "r²SCAN": 2.46, "LAK": 2.39, "HSE06": 2.5}, {"member": "cell 6, site 121, O 89 (In2Ga)", "note": "Its form is of a sort that usually isn't the lowest at this charge.", "r²SCAN": 5.85, "LAK": 5.51, "HSE06": 6.08}, {"member": "cell 6, site 136, O 101 (InGaZn)", "note": "Its form is of a sort that usually isn't the lowest at this charge.", "r²SCAN": 4.34, "LAK": 3.98, "HSE06": 4.59}, {"member": "cell 6, site 148, O 161 (InZn3)", "note": "Its form is of a sort that usually isn't the lowest at this charge.", "r²SCAN": 1.46, "LAK": 1.4, "HSE06": 1.51}, {"note": "Its form is of a sort that usually isn't the lowest at this charge.", "r²SCAN": 2.84, "LAK": 2.68, "HSE06": 3.03}, {"member": "cell 7, site 161, O 75 (GaZn3)", "note": "Its form is of a sort that usually isn't the lowest at this charge.", "r²SCAN": 3.76, "LAK": 3.59, "HSE06": 3.88}, {"member": "cell 7, site 72, O 91 (InGaZn2)", "note": "Its form is of a sort that usually isn't the lowest at this charge.", "r²SCAN": 3.99, "LAK": 3.81, "HSE06": 4.17}, {"member": "cell 7, site 80, O 147 (In2Zn)", "note": "Its form leaves a lasting rearrangement of the film. Its form is of a sort that usually isn't the lowest at this charge.", "r²SCAN": 4.42, "LAK": 4.06, "HSE06": 4.64}], "agreement": {"margin": 0.02, "all methods": {"on_each_member's_sign": {"agree": 28, "disagree": 0}, "on_each_pair's_order": {"agree": 365, "disagree": 7, "too_close_to_tell": 6}}, "LAK against r²SCAN": {"on_each_member's_sign": {"agree": 28, "disagree": 0}, "on_each_pair's_order": {"agree": 367, "disagree": 5, "too_close_to_tell": 6}, "mean_difference": -0.212, "mean_absolute_difference_as_percent_of_the_mean_size": 5.7, "mean_absolute_difference_in_changes_between_members_as_percent_of_their_mean_size": 10.1}, "HSE06 against r²SCAN": {"on_each_member's_sign": {"agree": 28, "disagree": 0}, "on_each_pair's_order": {"agree": 373, "disagree": 0, "too_close_to_tell": 5}, "mean_difference": 0.166, "mean_absolute_difference_as_percent_of_the_mean_size": 4.5, "mean_absolute_difference_in_changes_between_members_as_percent_of_their_mean_size": 6.2}}}, {"quantity": "the size of ⁶⁷Zn's C_Q at a metal with a share of the trapped electrons at charge −1 (with two electrons trapped on metals), in MHz", "methods_and_checks": ["Plane-wave PAW DFT in VASP 6.6.1, with the potentials In_d, Ga_d_GW, Zn, O and H, at 450 eV, in a periodic amorphous cell of about 72 metal atoms, made self-consistent at the one k-point (¼, ¼, ¼). Each run begins with a rough one in PBEsol, which in a charged cell gives a BRMIX warning, as it starts from neutral atoms. Every run is a single point at a structure that r²SCAN relaxed in our DFT code, in a cell that a learned potential had quenched. A defect's structure is a minimum from a search about one site. It needn't be the lowest there, nor its charge the stable one. The cell has one defect for about 100 O, and a uniform background cancels any charge. Its O are matched to the perfect film's by the least movement, which also names any vacant site, and a distance from the defect is from the nearest of that site and its H. r²SCAN and LAK are meta-GGAs, and HSE06 is a screened hybrid. A quadrupole coupling, as NMR sees it, is C_Q = eQV_zz/h, where V_zz is the largest principal value in size of the electric field gradient at the nucleus, with the atoms at rest and no spin. η is that tensor's asymmetry, from 0 to 1, and near 1 the sign of C_Q means little. Q is 2.85783 for ²H, −25.58 for ¹⁷O, 772 for ¹¹⁵In, 107 for ⁷¹Ga and 122 for ⁶⁷Zn, in mb (Pyykkö, Mol. Phys. 116, 1328, 2018), the last good to 8%. The cores are frozen, so their polarisation is left out. The atoms described are any H, any hydroxyl's O, the nearest metal to any H on metal and, where electrons are trapped, the nearby metal or pair of metals whose spheres gain most s electrons in r²SCAN. Beside an H, those must also match the metals that hold the electrons in our DFT code. If that leaves no O or no metal, the most changed one is added, which is that within 4 Å whose 1s level the defect moves most, up or down. In, Ga and Zn count as bonded to O within 2.65, 2.35 and 2.5 Å, and to H within 2.45, 2.2 and 2.25, and H to O within 1.3. Against PySCF's r²SCAN with all electrons in 11 small molecules, the gradients at In, Ga and Zn were on average 10 to 12% too small with the usual potentials, and 2 to 4% with semicore ones, which free the next s and p shells. With either they were about 4% too small at O, and 3% too large at H. In four cells of amorphous InGaZnO₄, semicore potentials raised In's by 10%, Ga's by 9% and Zn's by 4%. No value here is corrected for that. In five defects' cells with the usual potentials, a cutoff of 600 eV or four k-points moved an element's in r²SCAN by under 1% on average. No larger cell was tried, and no second code has repeated a film. Against seven measured couplings of Zn, Ga and O in crystalline oxides and hydroxides, r²SCAN's median miss was 20%, which misses our bar of 15%, LAK's 20% and HSE06's 18%. r²SCAN's were 20 to 26% too small at three Ga, 43% at the one Zn, and up to 17% too large at three O. With semicore potentials, which we tried afterwards, its median miss was 18%. We found none at In or H, or in a film."], "members": [{"member": "cell 1, site 117, Zn 43 (3 O)", "note": "Its form is shallow in r²SCAN, and may ionise in a larger cell. Its form leaves a lasting rearrangement of the film. Its form is of a sort that in HSE06 is almost never as stable as charge +1, except in Ga-rich films with no In.", "r²SCAN": 8.3, "LAK": 9.5, "HSE06": 9.7}, {"member": "cell 1, site 117, Zn 59 (3 O)", "note": "Its form is shallow in r²SCAN, and may ionise in a larger cell. Its form leaves a lasting rearrangement of the film. Its form is of a sort that in HSE06 is almost never as stable as charge +1, except in Ga-rich films with no In.", "r²SCAN": 23.9, "LAK": 24.8, "HSE06": 25.3}, {"member": "cell 1, site 143, Zn 37 (2 O)", "note": "Its form is shallow in r²SCAN, and may ionise in a larger cell. Its form lies over another that a wider search found at its site. Its form is of a sort that in HSE06 is almost never as stable as charge +1, except in Ga-rich films with no In.", "r²SCAN": 32.0, "LAK": 32.7, "HSE06": 32.7}, {"member": "cell 3, site 135, Zn 68 (3 O)", "note": "Its form is shallow in r²SCAN, and may ionise in a larger cell. Its form is of a sort that in HSE06 is almost never as stable as charge +1, except in Ga-rich films with no In.", "r²SCAN": 11.9, "LAK": 12.7, "HSE06": 12.9}, {"member": "cell 3, site 151, Zn 68 (3 O)", "note": "Its form is shallow in r²SCAN, and may ionise in a larger cell. Its form is of a sort that in HSE06 is almost never as stable as charge +1, except in Ga-rich films with no In.", "r²SCAN": 8.4, "LAK": 9.1, "HSE06": 9.4}, {"member": "cell 3, site 74, Zn 68 (3 O)", "note": "Its form is shallow in r²SCAN, and may ionise in a larger cell. Its form is of a sort that in HSE06 is almost never as stable as charge +1, except in Ga-rich films with no In.", "r²SCAN": 9.0, "LAK": 9.7, "HSE06": 9.9}, {"member": "cell 4, site 109, Zn 36 (3 O)", "note": "Its form is shallow in r²SCAN, and may ionise in a larger cell. Its form is of a sort that in HSE06 is almost never as stable as charge +1, except in Ga-rich films with no In.", "r²SCAN": 30.6, "LAK": 31.4, "HSE06": 31.8}, {"member": "cell 4, site 117, from a search of the whole cell, Zn 71 (3 O)", "note": "Its form leaves a lasting rearrangement of the film. Its form is of a sort that in HSE06 is almost never as stable as charge +1, except in Ga-rich films with no In.", "r²SCAN": 21.4, "LAK": 22.1, "HSE06": 22.3}, {"member": "cell 5, site 88, Zn 52 (3 O)", "note": "Its form is shallow in r²SCAN, and may ionise in a larger cell. Its form leaves a lasting rearrangement of the film. Its form is of a sort that in HSE06 is almost never as stable as charge +1, except in Ga-rich films with no In.", "LAK": 26.5, "HSE06": 26.5}, {"member": "cell 5, site 88, Zn 59 (3 O)", "note": "Its form is shallow in r²SCAN, and may ionise in a larger cell. Its form leaves a lasting rearrangement of the film. Its form is of a sort that in HSE06 is almost never as stable as charge +1, except in Ga-rich films with no In.", "r²SCAN": 21.6, "LAK": 22.3, "HSE06": 22.1}, {"member": "cell 6, site 119, Zn 53 (3 O)", "note": "Its form is of a sort that in HSE06 is almost never as stable as charge +1, except in Ga-rich films with no In.", "r²SCAN": 25.6, "LAK": 26.5, "HSE06": 27.1}, {"member": "cell 7, site 161, Zn 47 (3 O)", "note": "Its form leaves a lasting rearrangement of the film. Its form lies over another that a wider search found at its site. Its form is of a sort that in HSE06 is almost never as stable as charge +1, except in Ga-rich films with no In.", "r²SCAN": 27.9, "LAK": 27.5, "HSE06": 27.5}]}, {"quantity": "the size of ⁶⁷Zn's C_Q at the nearest metal to an H on metal at charge −1, in MHz", "methods_and_checks": ["Plane-wave PAW DFT in VASP 6.6.1, with the potentials In_d, Ga_d_GW, Zn, O and H, at 450 eV, in a periodic amorphous cell of about 72 metal atoms, made self-consistent at the one k-point (¼, ¼, ¼). Each run begins with a rough one in PBEsol, which in a charged cell gives a BRMIX warning, as it starts from neutral atoms. Every run is a single point at a structure that r²SCAN relaxed in our DFT code, in a cell that a learned potential had quenched. A defect's structure is a minimum from a search about one site. It needn't be the lowest there, nor its charge the stable one. The cell has one defect for about 100 O, and a uniform background cancels any charge. Its O are matched to the perfect film's by the least movement, which also names any vacant site, and a distance from the defect is from the nearest of that site and its H. r²SCAN and LAK are meta-GGAs, and HSE06 is a screened hybrid. A quadrupole coupling, as NMR sees it, is C_Q = eQV_zz/h, where V_zz is the largest principal value in size of the electric field gradient at the nucleus, with the atoms at rest and no spin. η is that tensor's asymmetry, from 0 to 1, and near 1 the sign of C_Q means little. Q is 2.85783 for ²H, −25.58 for ¹⁷O, 772 for ¹¹⁵In, 107 for ⁷¹Ga and 122 for ⁶⁷Zn, in mb (Pyykkö, Mol. Phys. 116, 1328, 2018), the last good to 8%. The cores are frozen, so their polarisation is left out. The atoms described are any H, any hydroxyl's O, the nearest metal to any H on metal and, where electrons are trapped, the nearby metal or pair of metals whose spheres gain most s electrons in r²SCAN. Beside an H, those must also match the metals that hold the electrons in our DFT code. If that leaves no O or no metal, the most changed one is added, which is that within 4 Å whose 1s level the defect moves most, up or down. In, Ga and Zn count as bonded to O within 2.65, 2.35 and 2.5 Å, and to H within 2.45, 2.2 and 2.25, and H to O within 1.3. Against PySCF's r²SCAN with all electrons in 11 small molecules, the gradients at In, Ga and Zn were on average 10 to 12% too small with the usual potentials, and 2 to 4% with semicore ones, which free the next s and p shells. With either they were about 4% too small at O, and 3% too large at H. In four cells of amorphous InGaZnO₄, semicore potentials raised In's by 10%, Ga's by 9% and Zn's by 4%. No value here is corrected for that. In five defects' cells with the usual potentials, a cutoff of 600 eV or four k-points moved an element's in r²SCAN by under 1% on average. No larger cell was tried, and no second code has repeated a film. Against seven measured couplings of Zn, Ga and O in crystalline oxides and hydroxides, r²SCAN's median miss was 20%, which misses our bar of 15%, LAK's 20% and HSE06's 18%. r²SCAN's were 20 to 26% too small at three Ga, 43% at the one Zn, and up to 17% too large at three O. With semicore potentials, which we tried afterwards, its median miss was 18%. We found none at In or H, or in a film."], "members": [{"member": "cell 1, site 117, Zn 46 (3 O and 1 H)", "note": "Its form is of a sort that usually isn't the lowest at this charge.", "r²SCAN": 37.9, "LAK": 38.9, "HSE06": 39.2}, {"member": "cell 1, site 143, Zn 37 (3 O and 1 H)", "note": "Its form is of a sort that usually isn't the lowest at this charge.", "r²SCAN": 25.2, "LAK": 25.8, "HSE06": 26.2}, {"member": "cell 2, site 127, Zn 40 (3 O and 1 H)", "note": "Its form is of a sort that usually isn't the lowest at this charge.", "r²SCAN": 19.6, "LAK": 19.7, "HSE06": 20.4}, {"member": "cell 2, site 155, Zn 60 (3 O and 1 H)", "note": "Its form is of a sort that usually isn't the lowest at this charge. Its form relaxes to another structure in HSE06.", "r²SCAN": 16.0, "LAK": 16.5, "HSE06": 16.8}, {"member": "cell 2, site 161, from a later search, Zn 56 (3 O and 1 H)", "note": "Its form leaves a lasting rearrangement of the film. Its form is of a sort that usually isn't the lowest at this charge.", "r²SCAN": 14.3, "LAK": 14.4, "HSE06": 14.5}, {"member": "cell 3, site 135, Zn 54 (4 O and 1 H)", "note": "Its form leaves a lasting rearrangement of the film. Its form is of a sort that usually isn't the lowest at this charge.", "r²SCAN": 8.3, "LAK": 8.4, "HSE06": 8.7}, {"member": "cell 3, site 151, Zn 68 (3 O and 1 H)", "note": "Its form is of a sort that usually isn't the lowest at this charge.", "r²SCAN": 11.9, "LAK": 12.3, "HSE06": 12.4}, {"member": "cell 4, site 109, Zn 50 (3 O and 1 H)", "note": "Its form leaves a lasting rearrangement of the film. Its form is of a sort that usually isn't the lowest at this charge.", "r²SCAN": 20.7, "LAK": 21.3, "HSE06": 21.8}, {"member": "cell 4, site 117, Zn 71 (3 O and 1 H)", "note": "Its form leaves a lasting rearrangement of the film. Its form is of a sort that usually isn't the lowest at this charge.", "r²SCAN": 17.2, "LAK": 17.6, "HSE06": 17.8}, {"member": "cell 4, site 84, Zn 45 (3 O and 1 H)", "note": "Its form is of a sort that usually isn't the lowest at this charge.", "r²SCAN": 18.4, "LAK": 18.7, "HSE06": 18.9}, {"member": "cell 5, site 154, Zn 46 (3 O and 1 H)", "note": "Its form leaves a lasting rearrangement of the film. Its form is of a sort that usually isn't the lowest at this charge.", "HSE06": 25.8}, {"member": "cell 5, site 73, Zn 58 (4 O and 1 H)", "note": "Its form leaves a lasting rearrangement of the film. Its form is of a sort that usually isn't the lowest at this charge.", "r²SCAN": 15.6, "LAK": 16.0, "HSE06": 16.3}, {"member": "cell 5, site 88, Zn 62 (3 O and 1 H)", "note": "Its form leaves a lasting rearrangement of the film. Its form is of a sort that usually isn't the lowest at this charge.", "r²SCAN": 17.9, "LAK": 17.9, "HSE06": 18.4}, {"member": "cell 6, site 119, Zn 63 (3 O and 1 H)", "note": "Its form leaves a lasting rearrangement of the film. Its form is of a sort that usually isn't the lowest at this charge.", "r²SCAN": 20.1, "LAK": 20.6, "HSE06": 20.6}, {"member": "cell 6, site 121, Zn 47 (3 O and 1 H)", "note": "Its form is of a sort that usually isn't the lowest at this charge.", "r²SCAN": 27.7, "LAK": 28.1, "HSE06": 29.0}, {"member": "cell 6, site 136, Zn 45 (3 O and 1 H)", "note": "Its form is of a sort that usually isn't the lowest at this charge.", "r²SCAN": 14.1, "LAK": 14.2, "HSE06": 14.3}, {"member": "cell 7, site 161, Zn 44 (3 O and 1 H)", "note": "Its form is of a sort that usually isn't the lowest at this charge.", "r²SCAN": 14.7, "LAK": 15.4, "HSE06": 15.5}]}, {"quantity": "the size of ⁷¹Ga's C_Q at a metal with a share of the trapped electrons at charge −1 (with two electrons trapped on metals), in MHz", "methods_and_checks": ["Plane-wave PAW DFT in VASP 6.6.1, with the potentials In_d, Ga_d_GW, Zn, O and H, at 450 eV, in a periodic amorphous cell of about 72 metal atoms, made self-consistent at the one k-point (¼, ¼, ¼). Each run begins with a rough one in PBEsol, which in a charged cell gives a BRMIX warning, as it starts from neutral atoms. Every run is a single point at a structure that r²SCAN relaxed in our DFT code, in a cell that a learned potential had quenched. A defect's structure is a minimum from a search about one site. It needn't be the lowest there, nor its charge the stable one. The cell has one defect for about 100 O, and a uniform background cancels any charge. Its O are matched to the perfect film's by the least movement, which also names any vacant site, and a distance from the defect is from the nearest of that site and its H. r²SCAN and LAK are meta-GGAs, and HSE06 is a screened hybrid. A quadrupole coupling, as NMR sees it, is C_Q = eQV_zz/h, where V_zz is the largest principal value in size of the electric field gradient at the nucleus, with the atoms at rest and no spin. η is that tensor's asymmetry, from 0 to 1, and near 1 the sign of C_Q means little. Q is 2.85783 for ²H, −25.58 for ¹⁷O, 772 for ¹¹⁵In, 107 for ⁷¹Ga and 122 for ⁶⁷Zn, in mb (Pyykkö, Mol. Phys. 116, 1328, 2018), the last good to 8%. The cores are frozen, so their polarisation is left out. The atoms described are any H, any hydroxyl's O, the nearest metal to any H on metal and, where electrons are trapped, the nearby metal or pair of metals whose spheres gain most s electrons in r²SCAN. Beside an H, those must also match the metals that hold the electrons in our DFT code. If that leaves no O or no metal, the most changed one is added, which is that within 4 Å whose 1s level the defect moves most, up or down. In, Ga and Zn count as bonded to O within 2.65, 2.35 and 2.5 Å, and to H within 2.45, 2.2 and 2.25, and H to O within 1.3. Against PySCF's r²SCAN with all electrons in 11 small molecules, the gradients at In, Ga and Zn were on average 10 to 12% too small with the usual potentials, and 2 to 4% with semicore ones, which free the next s and p shells. With either they were about 4% too small at O, and 3% too large at H. In four cells of amorphous InGaZnO₄, semicore potentials raised In's by 10%, Ga's by 9% and Zn's by 4%. No value here is corrected for that. In five defects' cells with the usual potentials, a cutoff of 600 eV or four k-points moved an element's in r²SCAN by under 1% on average. No larger cell was tried, and no second code has repeated a film. Against seven measured couplings of Zn, Ga and O in crystalline oxides and hydroxides, r²SCAN's median miss was 20%, which misses our bar of 15%, LAK's 20% and HSE06's 18%. r²SCAN's were 20 to 26% too small at three Ga, 43% at the one Zn, and up to 17% too large at three O. With semicore potentials, which we tried afterwards, its median miss was 18%. We found none at In or H, or in a film."], "members": [{"member": "cell 1, site 152, Ga 24 (3 O)", "note": "Its form is shallow in r²SCAN, and may ionise in a larger cell. Its form leaves a lasting rearrangement of the film. Its form lies over another that a wider search found at its site. Its form is of a sort that in HSE06 is almost never as stable as charge +1, except in Ga-rich films with no In.", "r²SCAN": 31.7, "LAK": 34.0, "HSE06": 34.5}, {"member": "cell 2, site 155, Ga 35 (3 O)", "note": "Its form leaves a lasting rearrangement of the film. Its form lies over another that a wider search found at its site. Its form is of a sort that in HSE06 is almost never as stable as charge +1, except in Ga-rich films with no In.", "r²SCAN": 26.8, "LAK": 28.1, "HSE06": 28.0}, {"member": "cell 3, site 121, Ga 30 (3 O)", "note": "Its form leaves a lasting rearrangement of the film. Its form is of a sort that in HSE06 is almost never as stable as charge +1, except in Ga-rich films with no In.", "r²SCAN": 14.4, "LAK": 16.1, "HSE06": 15.3}, {"member": "cell 5, site 106, Ga 26 (3 O)", "note": "Its form is of a sort that in HSE06 is almost never as stable as charge +1, except in Ga-rich films with no In.", "r²SCAN": 25.5, "LAK": 26.5, "HSE06": 26.3}, {"member": "cell 6, site 121, Ga 30 (3 O)", "note": "Its form leaves a lasting rearrangement of the film. Its form is of a sort that in HSE06 is almost never as stable as charge +1, except in Ga-rich films with no In.", "r²SCAN": 14.4, "LAK": 16.4, "HSE06": 15.2}], "agreement": {"margin": 0.2, "all methods": {"on_each_member's_sign": {"agree": 5, "disagree": 0}, "on_each_pair's_order": {"agree": 9, "disagree": 0, "too_close_to_tell": 1}}, "LAK against r²SCAN": {"on_each_member's_sign": {"agree": 5, "disagree": 0}, "on_each_pair's_order": {"agree": 9, "disagree": 0, "too_close_to_tell": 1}, "mean_difference": 1.66, "mean_absolute_difference_as_percent_of_the_mean_size": 7.4, "mean_absolute_difference_in_changes_between_members_as_percent_of_their_mean_size": 7.0}, "HSE06 against r²SCAN": {"on_each_member's_sign": {"agree": 5, "disagree": 0}, "on_each_pair's_order": {"agree": 9, "disagree": 0, "too_close_to_tell": 1}, "mean_difference": 1.3, "mean_absolute_difference_as_percent_of_the_mean_size": 5.8, "mean_absolute_difference_in_changes_between_members_as_percent_of_their_mean_size": 9.4}}}, {"quantity": "the size of ⁷¹Ga's C_Q at the nearest metal to an H on metal at charge −1, in MHz", "methods_and_checks": ["Plane-wave PAW DFT in VASP 6.6.1, with the potentials In_d, Ga_d_GW, Zn, O and H, at 450 eV, in a periodic amorphous cell of about 72 metal atoms, made self-consistent at the one k-point (¼, ¼, ¼). Each run begins with a rough one in PBEsol, which in a charged cell gives a BRMIX warning, as it starts from neutral atoms. Every run is a single point at a structure that r²SCAN relaxed in our DFT code, in a cell that a learned potential had quenched. A defect's structure is a minimum from a search about one site. It needn't be the lowest there, nor its charge the stable one. The cell has one defect for about 100 O, and a uniform background cancels any charge. Its O are matched to the perfect film's by the least movement, which also names any vacant site, and a distance from the defect is from the nearest of that site and its H. r²SCAN and LAK are meta-GGAs, and HSE06 is a screened hybrid. A quadrupole coupling, as NMR sees it, is C_Q = eQV_zz/h, where V_zz is the largest principal value in size of the electric field gradient at the nucleus, with the atoms at rest and no spin. η is that tensor's asymmetry, from 0 to 1, and near 1 the sign of C_Q means little. Q is 2.85783 for ²H, −25.58 for ¹⁷O, 772 for ¹¹⁵In, 107 for ⁷¹Ga and 122 for ⁶⁷Zn, in mb (Pyykkö, Mol. Phys. 116, 1328, 2018), the last good to 8%. The cores are frozen, so their polarisation is left out. The atoms described are any H, any hydroxyl's O, the nearest metal to any H on metal and, where electrons are trapped, the nearby metal or pair of metals whose spheres gain most s electrons in r²SCAN. Beside an H, those must also match the metals that hold the electrons in our DFT code. If that leaves no O or no metal, the most changed one is added, which is that within 4 Å whose 1s level the defect moves most, up or down. In, Ga and Zn count as bonded to O within 2.65, 2.35 and 2.5 Å, and to H within 2.45, 2.2 and 2.25, and H to O within 1.3. Against PySCF's r²SCAN with all electrons in 11 small molecules, the gradients at In, Ga and Zn were on average 10 to 12% too small with the usual potentials, and 2 to 4% with semicore ones, which free the next s and p shells. With either they were about 4% too small at O, and 3% too large at H. In four cells of amorphous InGaZnO₄, semicore potentials raised In's by 10%, Ga's by 9% and Zn's by 4%. No value here is corrected for that. In five defects' cells with the usual potentials, a cutoff of 600 eV or four k-points moved an element's in r²SCAN by under 1% on average. No larger cell was tried, and no second code has repeated a film. Against seven measured couplings of Zn, Ga and O in crystalline oxides and hydroxides, r²SCAN's median miss was 20%, which misses our bar of 15%, LAK's 20% and HSE06's 18%. r²SCAN's were 20 to 26% too small at three Ga, 43% at the one Zn, and up to 17% too large at three O. With semicore potentials, which we tried afterwards, its median miss was 18%. We found none at In or H, or in a film."], "members": [{"note": "Its form is of a sort that usually isn't the lowest at this charge.", "r²SCAN": 8.6, "LAK": 8.5, "HSE06": 8.6}, {"member": "cell 2, site 161, Ga 25 (4 O and 1 H)", "note": "Its form lies over another that a wider search found at its site. Its form is of a sort that usually isn't the lowest at this charge.", "LAK": 26.4, "HSE06": 26.6}, {"member": "cell 3, site 74, Ga 30 (3 O and 1 H)", "note": "Its form leaves a lasting rearrangement of the film. Its form is of a sort that usually isn't the lowest at this charge.", "r²SCAN": 9.8, "LAK": 9.7, "HSE06": 9.9}, {"member": "cell 7, site 72, Ga 25 (4 O and 1 H)", "note": "Its form is of a sort that usually isn't the lowest at this charge.", "r²SCAN": 12.7, "LAK": 12.8, "HSE06": 12.8}, {"member": "cell 7, site 80, Ga 33 (3 O and 1 H)", "note": "Its form leaves a lasting rearrangement of the film. Its form is of a sort that usually isn't the lowest at this charge.", "r²SCAN": 16.5, "LAK": 16.7, "HSE06": 16.8}]}, {"quantity": "the size of ⁶⁷Zn's C_Q at the most changed metal within 4 Å at charge +1, in MHz", "methods_and_checks": ["Plane-wave PAW DFT in VASP 6.6.1, with the potentials In_d, Ga_d_GW, Zn, O and H, at 450 eV, in a periodic amorphous cell of about 72 metal atoms, made self-consistent at the one k-point (¼, ¼, ¼). Each run begins with a rough one in PBEsol, which in a charged cell gives a BRMIX warning, as it starts from neutral atoms. Every run is a single point at a structure that r²SCAN relaxed in our DFT code, in a cell that a learned potential had quenched. A defect's structure is a minimum from a search about one site. It needn't be the lowest there, nor its charge the stable one. The cell has one defect for about 100 O, and a uniform background cancels any charge. Its O are matched to the perfect film's by the least movement, which also names any vacant site, and a distance from the defect is from the nearest of that site and its H. r²SCAN and LAK are meta-GGAs, and HSE06 is a screened hybrid. A quadrupole coupling, as NMR sees it, is C_Q = eQV_zz/h, where V_zz is the largest principal value in size of the electric field gradient at the nucleus, with the atoms at rest and no spin. η is that tensor's asymmetry, from 0 to 1, and near 1 the sign of C_Q means little. Q is 2.85783 for ²H, −25.58 for ¹⁷O, 772 for ¹¹⁵In, 107 for ⁷¹Ga and 122 for ⁶⁷Zn, in mb (Pyykkö, Mol. Phys. 116, 1328, 2018), the last good to 8%. The cores are frozen, so their polarisation is left out. The atoms described are any H, any hydroxyl's O, the nearest metal to any H on metal and, where electrons are trapped, the nearby metal or pair of metals whose spheres gain most s electrons in r²SCAN. Beside an H, those must also match the metals that hold the electrons in our DFT code. If that leaves no O or no metal, the most changed one is added, which is that within 4 Å whose 1s level the defect moves most, up or down. In, Ga and Zn count as bonded to O within 2.65, 2.35 and 2.5 Å, and to H within 2.45, 2.2 and 2.25, and H to O within 1.3. Against PySCF's r²SCAN with all electrons in 11 small molecules, the gradients at In, Ga and Zn were on average 10 to 12% too small with the usual potentials, and 2 to 4% with semicore ones, which free the next s and p shells. With either they were about 4% too small at O, and 3% too large at H. In four cells of amorphous InGaZnO₄, semicore potentials raised In's by 10%, Ga's by 9% and Zn's by 4%. No value here is corrected for that. In five defects' cells with the usual potentials, a cutoff of 600 eV or four k-points moved an element's in r²SCAN by under 1% on average. No larger cell was tried, and no second code has repeated a film. Against seven measured couplings of Zn, Ga and O in crystalline oxides and hydroxides, r²SCAN's median miss was 20%, which misses our bar of 15%, LAK's 20% and HSE06's 18%. r²SCAN's were 20 to 26% too small at three Ga, 43% at the one Zn, and up to 17% too large at three O. With semicore potentials, which we tried afterwards, its median miss was 18%. We found none at In or H, or in a film."], "members": [{"r²SCAN": 12.9, "LAK": 13.1, "HSE06": 13.1}, {"member": "cell 2, site 127, Zn 46 (4 O)", "r²SCAN": 24.1, "LAK": 24.3, "HSE06": 25.1}, {"member": "cell 2, site 155, Zn 68 (4 O)", "r²SCAN": 23.8, "LAK": 24.1, "HSE06": 24.8}, {"member": "cell 3, site 135, Zn 47 (4 O)", "note": "Its form lies over another that a wider search found at its site.", "r²SCAN": 30.0, "LAK": 30.7, "HSE06": 30.4}, {"member": "cell 4, site 109, Zn 47 (5 O)", "note": "Its form leaves a lasting rearrangement of the film.", "r²SCAN": 24.4, "LAK": 25.2, "HSE06": 24.8}, {"member": "cell 4, site 117, Zn 52 (4 O)", "note": "Its form leaves a lasting rearrangement of the film.", "r²SCAN": 33.3, "LAK": 33.7, "HSE06": 35.0}, {"member": "cell 4, site 84, Zn 57 (5 O)", "note": "Its form leaves a lasting rearrangement of the film.", "r²SCAN": 28.3, "LAK": 28.9, "HSE06": 28.9}, {"member": "cell 5, site 106, from a later search, Zn 44 (5 O)", "note": "Its form leaves a lasting rearrangement of the film.", "r²SCAN": 21.0, "LAK": 21.2, "HSE06": 21.8}, {"member": "cell 5, site 154, Zn 52 (4 O)", "note": "Its form leaves a lasting rearrangement of the film.", "r²SCAN": 27.7, "LAK": 27.8, "HSE06": 29.0}, {"member": "cell 5, site 73, Zn 51 (4 O)", "note": "Its form leaves a lasting rearrangement of the film.", "r²SCAN": 10.9, "LAK": 11.2, "HSE06": 11.5}, {"note": "Its form leaves a lasting rearrangement of the film."}, {"member": "cell 7, site 161, Zn 63 (4 O)", "note": "Its form leaves a lasting rearrangement of the film.", "r²SCAN": 15.4, "LAK": 15.7, "HSE06": 15.9}, {"member": "cell 7, site 80, Zn 52 (5 O)", "r²SCAN": 13.7, "LAK": 14.1, "HSE06": 13.9}]}, {"quantity": "the size of ⁷¹Ga's C_Q at the most changed metal within 4 Å at charge +1, in MHz", "methods_and_checks": ["Plane-wave PAW DFT in VASP 6.6.1, with the potentials In_d, Ga_d_GW, Zn, O and H, at 450 eV, in a periodic amorphous cell of about 72 metal atoms, made self-consistent at the one k-point (¼, ¼, ¼). Each run begins with a rough one in PBEsol, which in a charged cell gives a BRMIX warning, as it starts from neutral atoms. Every run is a single point at a structure that r²SCAN relaxed in our DFT code, in a cell that a learned potential had quenched. A defect's structure is a minimum from a search about one site. It needn't be the lowest there, nor its charge the stable one. The cell has one defect for about 100 O, and a uniform background cancels any charge. Its O are matched to the perfect film's by the least movement, which also names any vacant site, and a distance from the defect is from the nearest of that site and its H. r²SCAN and LAK are meta-GGAs, and HSE06 is a screened hybrid. A quadrupole coupling, as NMR sees it, is C_Q = eQV_zz/h, where V_zz is the largest principal value in size of the electric field gradient at the nucleus, with the atoms at rest and no spin. η is that tensor's asymmetry, from 0 to 1, and near 1 the sign of C_Q means little. Q is 2.85783 for ²H, −25.58 for ¹⁷O, 772 for ¹¹⁵In, 107 for ⁷¹Ga and 122 for ⁶⁷Zn, in mb (Pyykkö, Mol. Phys. 116, 1328, 2018), the last good to 8%. The cores are frozen, so their polarisation is left out. The atoms described are any H, any hydroxyl's O, the nearest metal to any H on metal and, where electrons are trapped, the nearby metal or pair of metals whose spheres gain most s electrons in r²SCAN. Beside an H, those must also match the metals that hold the electrons in our DFT code. If that leaves no O or no metal, the most changed one is added, which is that within 4 Å whose 1s level the defect moves most, up or down. In, Ga and Zn count as bonded to O within 2.65, 2.35 and 2.5 Å, and to H within 2.45, 2.2 and 2.25, and H to O within 1.3. Against PySCF's r²SCAN with all electrons in 11 small molecules, the gradients at In, Ga and Zn were on average 10 to 12% too small with the usual potentials, and 2 to 4% with semicore ones, which free the next s and p shells. With either they were about 4% too small at O, and 3% too large at H. In four cells of amorphous InGaZnO₄, semicore potentials raised In's by 10%, Ga's by 9% and Zn's by 4%. No value here is corrected for that. In five defects' cells with the usual potentials, a cutoff of 600 eV or four k-points moved an element's in r²SCAN by under 1% on average. No larger cell was tried, and no second code has repeated a film. Against seven measured couplings of Zn, Ga and O in crystalline oxides and hydroxides, r²SCAN's median miss was 20%, which misses our bar of 15%, LAK's 20% and HSE06's 18%. r²SCAN's were 20 to 26% too small at three Ga, 43% at the one Zn, and up to 17% too large at three O. With semicore potentials, which we tried afterwards, its median miss was 18%. We found none at In or H, or in a film."], "members": [{"member": "cell 2, site 161, Ga 25 (5 O)", "note": "Its form leaves a lasting rearrangement of the film.", "r²SCAN": 26.1, "LAK": 26.4, "HSE06": 27.3}, {"member": "cell 3, site 151, Ga 31 (4 O)", "r²SCAN": 26.9, "LAK": 27.4, "HSE06": 27.9}, {"member": "cell 5, site 106, Ga 29 (4 O)", "note": "Its form lies over another that a wider search found at its site.", "r²SCAN": 26.3, "LAK": 26.5, "HSE06": 27.3}, {"member": "cell 7, site 72, Ga 31 (4 O)", "r²SCAN": 20.2, "LAK": 20.3, "HSE06": 21.2}], "agreement": {"margin": 0.2, "all methods": {"on_each_member's_sign": {"agree": 4, "disagree": 0}, "on_each_pair's_order": {"agree": 5, "disagree": 0, "too_close_to_tell": 1}}, "LAK against r²SCAN": {"on_each_member's_sign": {"agree": 4, "disagree": 0}, "on_each_pair's_order": {"agree": 5, "disagree": 0, "too_close_to_tell": 1}, "mean_difference": 0.275, "mean_absolute_difference_as_percent_of_the_mean_size": 1.1, "mean_absolute_difference_in_changes_between_members_as_percent_of_their_mean_size": 6.4}, "HSE06 against r²SCAN": {"on_each_member's_sign": {"agree": 4, "disagree": 0}, "on_each_pair's_order": {"agree": 5, "disagree": 0, "too_close_to_tell": 1}, "mean_difference": 1.05, "mean_absolute_difference_as_percent_of_the_mean_size": 4.2, "mean_absolute_difference_in_changes_between_members_as_percent_of_their_mean_size": 3.0}}}]}